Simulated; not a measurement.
{"series": "On fluorides and fluorinated surfaces, a metal atom takes 2 Br in exchange for the surface's halide", "what_changes": "the surface", "about": "These values are gathered from the members' own records, and the series may have further members that aren't given here. A pair of members is compared in the methods that have both. The methods disagree on it if two put it in opposite orders, each by more than any stated margin, and it's otherwise too close to tell if one is within that margin. Signs are counted likewise. A percentage is null where the mean size is within the margin. Agreement between methods doesn't show that they're right.", "quantities": [{"quantity": "the energy to take up the last ligand from its acid, in eV", "methods_and_checks": ["A model of a step in thermal atomic layer etching. Materials and reagents are varied systematically, so this pair needn't be a known or workable etch. Each value is the energy of its equation's right side less the left, so a large positive one is a very unfavourable step. What isn't in square brackets is a gas. Each gas is the one written molecule, though some would condense or form dimers, as those of Al and Ga do strongly. Plane-wave PAW DFT, with no zero-point terms. Learned potentials proposed the structures, r²SCAN+rVV10 converged them, and any other method is a single point on those. RPBE has no dispersion term, so can put a state that dispersion binds, as it does a large adsorbed molecule, far too high. This sort missed our check against the temperatures at which chlorosilanes and TiCl₄ begin to etch fluoride powders, which tests only an order. Over 17 cases, the energy of an atom's whole removal from one flat face in r²SCAN+rVV10 put 28 of 38 like pairs (74%) in the measured order, where the mark was 75% and chance gives 50%. Those cases rest on seven slabs, and no other ligand or sort of surface was tested. With two or more ligands on the atom, one search alone can miss a far lower form. "], "members": [{"member": "CaF₂(111)", "note": "[Ca with 1 Br] + HBr → [Ca with 2 Br] + HF.", "r²SCAN+rVV10": -0.13, "HSE06-D3(BJ)": -0.33, "rev-vdW-DF2": -0.03, "RPBE": 0.13}, {"member": "CdF₂(111)", "note": "[Cd with 1 Br] + HBr → [Cd with 2 Br] + HF.", "r²SCAN+rVV10": -0.95, "HSE06-D3(BJ)": -1.15, "rev-vdW-DF2": -0.91, "RPBE": -0.65}, {"member": "GaF₃(01-12) at its fivefold site", "note": "[Ga with 1 Br] + HBr → [Ga with 2 Br] + HF. By a learned potential, the surface with 2 Br on its Ga atom and 2 F fewer is metastable by about 0.8 eV.", "rev-vdW-DF2": 0.14, "RPBE": 0.56}, {"member": "GaF₃(01-12) at its sixfold site", "note": "[Ga with 1 Br] + HBr → [Ga with 2 Br] + HF. By a learned potential, the surface with 2 Br on its Ga atom and 2 F fewer is metastable by about 0.5 eV.", "r²SCAN+rVV10": -0.01, "HSE06-D3(BJ)": -0.09, "rev-vdW-DF2": -0.04, "RPBE": 0.38, "ωB97M-V": 0.02}, {"member": "GaF₃(01-12) with one added GaF₃ unit", "note": "[Ga with 1 Br] + HBr → [Ga with 2 Br] + HF.", "HSE06-D3(BJ)": -0.45, "rev-vdW-DF2": -0.37, "RPBE": -0.2, "ωB97M-V": -0.3}, {"member": "GaN(0001), with three F for every four top Ga atoms", "note": "[Ga with 1 Br] + HBr → [Ga with 2 Br] + HF. With 1 Br, 1 of the surface's own F has gone to a new site, and that state's energy includes this, on which the methods can differ much. With 1 Br, a ligand is mainly bonded to a neighbouring Ga atom. With 2 Br, a ligand is mainly bonded to a neighbouring Ga atom. Its own record lists a doubt.", "r²SCAN+rVV10": -0.56, "HSE06-D3(BJ)": -0.82, "rev-vdW-DF2": -0.57, "ωB97M-V": -0.59}, {"member": "HfF₄(100)", "note": "[Hf with 1 Br] + HBr → [Hf with 2 Br] + HF. By a learned potential, the surface with 2 Br on its Hf atom and 2 F fewer is metastable by about 0.2 eV.", "r²SCAN+rVV10": 0.4, "rev-vdW-DF2": 0.47, "RPBE": 0.76, "ωB97M-V": 0.33}, {"member": "HfF₄(100) with one added HfF₄ unit", "note": "[Hf with 1 Br] + HBr → [Hf with 2 Br] + HF. It starts from a rebuilt surface, 0.09 eV below the prepared one in r²SCAN+rVV10, in which the Hf atom has 6 F as neighbours. HSE06-D3(BJ), rev-vdW-DF2 and above all RPBE put the prepared surface below the rebuilt one, which shifts their values wherever only one side is rebuilt.", "r²SCAN+rVV10": 0.4, "HSE06-D3(BJ)": 0.02, "ωB97M-V": 0.39}, {"member": "InF₃(01-12)", "note": "[In with 1 Br] + HBr → [In with 2 Br] + HF. By a learned potential, the surface with 2 Br on its In atom and 2 F fewer is metastable by about 0.5 eV.", "r²SCAN+rVV10": -0.06, "HSE06-D3(BJ)": -0.21, "RPBE": 0.14, "ωB97M-V": -0.08}, {"member": "LaF₃(0001)", "note": "[La with 1 Br] + HBr → [La with 2 Br] + HF.", "r²SCAN+rVV10": -0.21, "HSE06-D3(BJ)": -0.42, "rev-vdW-DF2": -0.13, "RPBE": 0.06}, {"member": "MgF₂(110)", "note": "No reliable value was found."}, {"member": "NiF₂(110)", "note": "No reliable value was found."}, {"member": "ScF₃(100) at its fivefold site", "note": "[Sc with 1 Br] + HBr → [Sc with 2 Br] + HF. Its own record lists a doubt.", "r²SCAN+rVV10": 0.02, "HSE06-D3(BJ)": 0.01, "ωB97M-V": 0.02}, {"member": "ScF₃(100) at its sixfold site", "note": "[Sc with 1 Br] + HBr → [Sc with 2 Br] + HF. Its own record lists a doubt.", "r²SCAN+rVV10": -0.02, "HSE06-D3(BJ)": -0.01, "RPBE": 0.65, "ωB97M-V": -0.01}, {"member": "SnF₄(001)", "note": "[Sn with 1 Br] + HBr → [Sn with 2 Br] + HF. By a learned potential, the surface with 2 Br on its Sn atom and 2 F fewer is metastable by about 0.9 eV.", "r²SCAN+rVV10": 0.62, "HSE06-D3(BJ)": 0.42, "rev-vdW-DF2": 0.48, "RPBE": 0.64, "ωB97M-V": 0.65}, {"member": "SrF₂(111)", "note": "[Sr with 1 Br] + HBr → [Sr with 2 Br] + HF.", "HSE06-D3(BJ)": -0.36, "rev-vdW-DF2": -0.06, "RPBE": 0.07, "ωB97M-V": -0.2}, {"member": "YF₃(010)", "note": "[Y with 1 Br] + HBr → [Y with 2 Br] + HF. With 2 Br, a ligand is mainly bonded to a neighbouring Y atom.", "r²SCAN+rVV10": 0.06, "HSE06-D3(BJ)": -0.1, "rev-vdW-DF2": 0.14, "RPBE": 0.36, "ωB97M-V": 0.01}, {"member": "ZnF₂(110)", "note": "[Zn with 1 Br] + HBr → [Zn with 2 Br] + HF.", "r²SCAN+rVV10": -0.36, "HSE06-D3(BJ)": -0.49, "rev-vdW-DF2": -0.3, "RPBE": 0.04, "ωB97M-V": -0.33}, {"member": "ZnF₂(110) with one added ZnF₂ unit", "note": "[Zn with 1 Br] + HBr → [Zn with 2 Br] + HF.", "r²SCAN+rVV10": -0.42, "HSE06-D3(BJ)": -0.6, "rev-vdW-DF2": -0.45, "RPBE": -0.3, "ωB97M-V": -0.46}, {"member": "amorphous AlF₃", "note": "[Al with 1 Br] + HBr → [Al with 2 Br] + HF. Its own record lists a doubt.", "r²SCAN+rVV10": 0.53, "rev-vdW-DF2": 0.48, "RPBE": 0.55, "ωB97M-V": 0.47}, {"member": "amorphous AlOF", "note": "[Al with 1 Br] + HBr → [Al with 2 Br] + HF. It starts from a rebuilt surface, 0.21 eV below the prepared one in r²SCAN+rVV10, in which the Al atom has 4 F and 2 O as neighbours. An O and an F have also traded sites about 5 Å from that atom, which gives 0.05 eV of that gain. With 1 Br, 1 of the surface's own O has changed site. That state's energy includes this, on which the methods can differ much. With 2 Br, a ligand is mainly bonded to a neighbouring Al atom. By a learned potential, the surface with 2 Br on its Al atom and 2 F fewer is metastable by about 0.2 eV. Its own record lists a doubt.", "r²SCAN+rVV10": 0.47, "rev-vdW-DF2": 0.44, "RPBE": 0.69}, {"member": "amorphous Al₂O₃ with 7.2 F per nm²", "note": "[Al with 1 Br] + HBr → [Al with 2 Br] + HF. The whole face can rebuild to a lower form. Its own record lists a doubt.", "r²SCAN+rVV10": 0.41}, {"member": "amorphous HfF₄", "note": "[Hf with 1 Br] + HBr → [Hf with 2 Br] + HF. Its own record lists a doubt.", "r²SCAN+rVV10": 0.27, "HSE06-D3(BJ)": 0.13, "rev-vdW-DF2": 0.3, "RPBE": 0.5}, {"member": "amorphous HfOF₂", "note": "[Hf with 1 Br] + HBr → [Hf with 2 Br] + HF. It starts from a rebuilt surface, 0.24 eV below the prepared one in r²SCAN+rVV10, in which the Hf atom has moved 2.1 Å and has 6 F and 1 O as neighbours. With 2 Br, 1 of the surface's own F has gone to a new site, and that state's energy includes this, on which the methods can differ much. Its own record lists a doubt.", "HSE06-D3(BJ)": 0.06, "ωB97M-V": 0.33}, {"member": "amorphous HfO₂ with 6.7 F per nm²", "note": "[Hf with 1 Br] + HBr → [Hf with 2 Br] + HF. It starts from a rebuilt surface, 0.21 eV below the prepared one in r²SCAN+rVV10, in which the Hf atom has 5 F and 1 O as neighbours. An O and an F beside that atom have traded sites. The whole face can rebuild to a lower form. Its own record lists a doubt.", "HSE06-D3(BJ)": 0.02, "rev-vdW-DF2": 0.23, "RPBE": 0.27, "ωB97M-V": 0.23}, {"member": "amorphous ZrF₄", "note": "[Zr with 1 Br] + HBr → [Zr with 2 Br] + HF. Its own record lists a doubt.", "r²SCAN+rVV10": 0.67, "HSE06-D3(BJ)": 0.44, "rev-vdW-DF2": 0.63, "RPBE": 0.74, "ωB97M-V": 0.68}, {"member": "fluorinated bixbyite In₂O₃(111), with 3.4 F per nm²", "note": "[In with 1 Br] + HBr → [In with 2 Br] + HF. By a learned potential, the surface with 2 Br on its In atom and 2 F fewer is metastable by about 0.7 eV.", "r²SCAN+rVV10": -0.44, "rev-vdW-DF2": -0.42, "ωB97M-V": -0.49}, {"member": "fluorinated monoclinic HfO₂(-111), with 18.3 F per nm²", "note": "[Hf with 1 Br] + HBr → [Hf with 2 Br] + HF. It starts from a rebuilt surface, 1.19 eV below the prepared one in r²SCAN+rVV10, in which the Hf atom has already come out onto the surface, 6.3 Å from its site, and has 6 F as neighbours. An O and an F have also traded sites 8 Å from that atom, which gives 0.2 eV of that gain. The whole face can rebuild to a lower form. Its own record lists a doubt.", "RPBE": 0.4}, {"member": "fluorinated monoclinic ZrO₂(-111), with 18.0 F per nm²", "note": "[Zr with 1 Br] + HBr → [Zr with 2 Br] + HF. It starts from a rebuilt surface, 0.85 eV below the prepared one in r²SCAN+rVV10, in which the Zr atom has already come out onto the surface, 6.4 Å from its site, and has 6 F as neighbours. An O and an F have also traded sites 8 Å from that atom, which gives 0.2 eV of that gain. The whole face can rebuild to a lower form. Its own record lists a doubt.", "HSE06-D3(BJ)": 0.11, "rev-vdW-DF2": 0.27, "RPBE": 0.39}, {"member": "fluorinated rutile SnO₂(110), with 9.3 F per nm²", "note": "One of its states wasn't found as a sound minimum, though it may have one."}, {"member": "fluorinated wurtzite ZnO(10-10), with 11.9 F per nm²", "note": "[Zn with 1 Br] + HBr → [Zn with 2 Br] + HF. With 2 Br, 1 of the surface's own O has changed site. That state's energy includes this, on which the methods can differ much. With 2 Br, the Zn atom has moved 4.2 Å from its site, and is already partly removed. The whole face can rebuild to a lower form.", "r²SCAN+rVV10": -0.62, "ωB97M-V": -0.63}, {"member": "fluorinated α-Al₂O₃(0001), with 10.2 F per nm²", "note": "[Al with 1 Br] + HBr → [Al with 2 Br] + HF. It starts from a rebuilt surface, 0.97 eV below the prepared one in r²SCAN+rVV10, in which the Al atom has moved 5.5 Å and has 3 F and 3 O as neighbours. Its own record lists a doubt.", "r²SCAN+rVV10": 0.51, "rev-vdW-DF2": 0.47, "RPBE": 0.53, "ωB97M-V": 0.45}, {"member": "fluorinated α-Al₂O₃(0001), with 15.3 F per nm²", "note": "[Al with 1 Br] + HBr → [Al with 2 Br] + HF. With 2 Br, 1 of the surface's own O has changed site. That state's energy includes this, on which the methods can differ much. With 2 Br, the Al atom has moved 2.7 Å from its site, and is already partly removed. By a learned potential, the surface with 2 Br on its Al atom and 2 F fewer is metastable by about 0.3 eV. Its own record lists a doubt.", "r²SCAN+rVV10": 1.66, "HSE06-D3(BJ)": 1.55, "rev-vdW-DF2": 1.35, "RPBE": 0.78, "ωB97M-V": 1.59}, {"member": "fluorinated β-Ga₂O₃(010), with 11.6 F per nm²", "note": "[Ga with 1 Br] + HBr → [Ga with 2 Br] + HF. By a learned potential, the surface with 2 Br on its Ga atom and 2 F fewer is metastable by about 0.5 eV. The whole face can rebuild to a lower form.", "r²SCAN+rVV10": 0.0, "rev-vdW-DF2": -0.05, "ωB97M-V": -0.01}, {"member": "α-AlF₃(01-12) at its fivefold site", "note": "[Al with 1 Br] + HBr → [Al with 2 Br] + HF. With 1 Br, 1 of the surface's own F has gone to a new site, and that state's energy includes this, on which the methods can differ much. By a learned potential, the surface with 2 Br on its Al atom and 2 F fewer is metastable by about 1.0 eV.", "r²SCAN+rVV10": 0.57, "HSE06-D3(BJ)": 0.46, "rev-vdW-DF2": 0.61, "RPBE": 0.91, "ωB97M-V": 0.53}, {"member": "α-AlF₃(01-12) at its sixfold site", "note": "[Al with 1 Br] + HBr → [Al with 2 Br] + HF. By a learned potential, the surface with 2 Br on its Al atom and 2 F fewer is metastable by about 0.7 eV.", "r²SCAN+rVV10": 0.9, "HSE06-D3(BJ)": 0.76, "rev-vdW-DF2": 0.9, "RPBE": 1.23, "ωB97M-V": 0.86}, {"member": "α-AlF₃(01-12) with one added AlF₃ unit", "note": "[Al with 1 Br] + HBr → [Al with 2 Br] + HF. With 2 Br, the Al atom has moved 3.3 Å from its site. By a learned potential, the surface with 2 Br on its Al atom and 2 F fewer is metastable by about 0.3 eV.", "r²SCAN+rVV10": 0.48, "rev-vdW-DF2": 0.42, "RPBE": 0.57, "ωB97M-V": 0.42}, {"member": "α-AlF₃(11-20)", "note": "[Al with 1 Br] + HBr → [Al with 2 Br] + HF. With 2 Br, a ligand is mainly bonded to a neighbouring Al atom. By a learned potential, the surface with 2 Br on its Al atom and 2 F fewer is metastable by about 0.6 eV.", "r²SCAN+rVV10": 0.79, "HSE06-D3(BJ)": 0.68, "rev-vdW-DF2": 0.81, "RPBE": 1.05, "ωB97M-V": 0.76}, {"member": "β-PbF₂(111)", "note": "No reliable value was found."}, {"member": "β-ZrF₄(-111)", "note": "[Zr with 1 Br] + HBr → [Zr with 2 Br] + HF.", "r²SCAN+rVV10": 0.56, "HSE06-D3(BJ)": 0.38, "rev-vdW-DF2": 0.61, "RPBE": 0.86, "ωB97M-V": 0.6}, {"member": "β-ZrF₄(100)", "note": "[Zr with 1 Br] + HBr → [Zr with 2 Br] + HF.", "HSE06-D3(BJ)": 0.23, "rev-vdW-DF2": 0.43, "ωB97M-V": 0.33}, {"member": "β-ZrF₄(100) with one added ZrF₄ unit", "note": "[Zr with 1 Br] + HBr → [Zr with 2 Br] + HF. It starts from a rebuilt surface, 0.06 eV below the prepared one in r²SCAN+rVV10, in which the Zr atom has 6 F as neighbours. HSE06-D3(BJ), rev-vdW-DF2 and above all RPBE put the prepared surface below the rebuilt one, which shifts their values wherever only one side is rebuilt. With 2 Br, 1 of the surface's own F has gone to a new site, and that state's energy includes this, on which the methods can differ much.", "HSE06-D3(BJ)": 0.06}]}, {"quantity": "the energy for the atom to leave with its ligands, in eV", "methods_and_checks": ["A model of a step in thermal atomic layer etching. Materials and reagents are varied systematically, so this pair needn't be a known or workable etch. Each value is the energy of its equation's right side less the left, so a large positive one is a very unfavourable step. What isn't in square brackets is a gas. Each gas is the one written molecule, though some would condense or form dimers, as those of Al and Ga do strongly. Plane-wave PAW DFT, with no zero-point terms. Learned potentials proposed the structures, r²SCAN+rVV10 converged them, and any other method is a single point on those. RPBE has no dispersion term, so can put a state that dispersion binds, as it does a large adsorbed molecule, far too high. This sort missed our check against the temperatures at which chlorosilanes and TiCl₄ begin to etch fluoride powders, which tests only an order. Over 17 cases, the energy of an atom's whole removal from one flat face in r²SCAN+rVV10 put 28 of 38 like pairs (74%) in the measured order, where the mark was 75% and chance gives 50%. Those cases rest on seven slabs, and no other ligand or sort of surface was tested. With two or more ligands on the atom, one search alone can miss a far lower form. "], "members": [{"member": "CaF₂(111)", "note": "[Ca with 2 Br] → [vacancy] + CaBr₂.", "r²SCAN+rVV10": 6.28, "HSE06-D3(BJ)": 6.4, "rev-vdW-DF2": 5.68, "RPBE": 4.11, "ωB97M-V": 6.34}, {"member": "CdF₂(111)", "note": "[Cd with 2 Br] → [vacancy] + CdBr₂.", "r²SCAN+rVV10": 4.6, "HSE06-D3(BJ)": 4.21, "rev-vdW-DF2": 3.65, "ωB97M-V": 4.44}, {"member": "GaF₃(01-12) at its fivefold site", "note": "[Ga with 2 Br] → [vacancy] + GaFBr₂. By a learned potential, the surface with 2 Br on its Ga atom and 2 F fewer is metastable by about 0.8 eV. In r²SCAN+rVV10 the vacancy can heal by 1.1 eV.", "r²SCAN+rVV10": 3.75, "HSE06-D3(BJ)": 3.2, "rev-vdW-DF2": 2.79, "ωB97M-V": 3.54}, {"member": "GaF₃(01-12) at its sixfold site", "note": "[Ga with 2 Br] → [vacancy] + GaFBr₂. By a learned potential, the surface with 2 Br on its Ga atom and 2 F fewer is metastable by about 0.5 eV. In r²SCAN+rVV10 the vacancy can heal by 1.0 eV.", "r²SCAN+rVV10": 3.92, "HSE06-D3(BJ)": 3.42, "rev-vdW-DF2": 2.97, "RPBE": 0.84, "ωB97M-V": 3.64}, {"member": "GaF₃(01-12) with one added GaF₃ unit", "note": "[Ga with 2 Br] → [vacancy] + GaFBr₂.", "r²SCAN+rVV10": 2.62, "HSE06-D3(BJ)": 2.27, "rev-vdW-DF2": 1.94, "RPBE": 0.57, "ωB97M-V": 2.49}, {"member": "HfF₄(100)", "note": "[Hf with 2 Br] → [vacancy] + HfF₂Br₂. By a learned potential, the surface with 2 Br on its Hf atom and 2 F fewer is metastable by about 0.2 eV.", "r²SCAN+rVV10": 3.37, "HSE06-D3(BJ)": 3.06, "rev-vdW-DF2": 2.39, "RPBE": 0.09, "ωB97M-V": 3.49}, {"member": "HfF₄(100) with one added HfF₄ unit", "note": "[Hf with 2 Br] → [vacancy] + HfF₂Br₂. It starts from a rebuilt surface, 0.09 eV below the prepared one in r²SCAN+rVV10, in which the Hf atom has 6 F as neighbours. HSE06-D3(BJ), rev-vdW-DF2 and above all RPBE put the prepared surface below the rebuilt one, which shifts their values wherever only one side is rebuilt.", "r²SCAN+rVV10": 1.94, "HSE06-D3(BJ)": 1.68, "rev-vdW-DF2": 1.28, "RPBE": -0.39, "ωB97M-V": 2.01}, {"member": "InF₃(01-12)", "note": "[In with 2 Br] → [vacancy] + InFBr₂. By a learned potential, the surface with 2 Br on its In atom and 2 F fewer is metastable by about 0.5 eV.", "r²SCAN+rVV10": 3.7, "HSE06-D3(BJ)": 3.37, "rev-vdW-DF2": 2.85, "RPBE": 1.13, "ωB97M-V": 3.51}, {"member": "LaF₃(0001)", "note": "[La with 2 Br] → [vacancy] + LaFBr₂.", "r²SCAN+rVV10": 6.66, "HSE06-D3(BJ)": 6.48, "rev-vdW-DF2": 5.69, "RPBE": 2.99, "ωB97M-V": 6.98}, {"member": "MgF₂(110)", "note": "[Mg with 2 Br] → [vacancy] + MgBr₂. By a learned potential, the surface with 2 Br on its Mg atom and 2 F fewer is metastable by about 0.6 eV. In r²SCAN+rVV10 the vacancy can heal by 1.0 eV.", "r²SCAN+rVV10": 4.32, "HSE06-D3(BJ)": 4.29, "rev-vdW-DF2": 3.53, "RPBE": 1.95, "ωB97M-V": 4.17}, {"member": "NiF₂(110)", "note": "[Ni with 2 Br] → [vacancy] + NiBr₂. In r²SCAN+rVV10 the vacancy can heal by 0.9 eV. HSE06-D3(BJ) and rev-vdW-DF2 are less sure here.", "r²SCAN+rVV10": 4.57, "HSE06-D3(BJ)": 4.15, "rev-vdW-DF2": 3.35, "RPBE": 1.37, "ωB97M-V": 4.58}, {"member": "ScF₃(100) at its fivefold site", "note": "[Sc with 2 Br] → [vacancy] + ScFBr₂. In r²SCAN+rVV10 the vacancy can heal by 0.5 eV. Its own record lists a doubt.", "r²SCAN+rVV10": 5.22, "HSE06-D3(BJ)": 5.63, "rev-vdW-DF2": 4.78, "RPBE": 3.89, "ωB97M-V": 5.35}, {"member": "ScF₃(100) at its sixfold site", "note": "[Sc with 2 Br] → [vacancy] + ScFBr₂. Its own record lists a doubt.", "r²SCAN+rVV10": 4.79, "HSE06-D3(BJ)": 5.2, "rev-vdW-DF2": 4.37, "RPBE": 3.52, "ωB97M-V": 4.89}, {"member": "SnF₄(001)", "note": "[Sn with 2 Br] → [vacancy] + SnF₂Br₂. By a learned potential, the surface with 2 Br on its Sn atom and 2 F fewer is metastable by about 0.9 eV.", "r²SCAN+rVV10": 3.26, "HSE06-D3(BJ)": 2.92, "rev-vdW-DF2": 2.15, "RPBE": 0.07, "ωB97M-V": 3.0}, {"member": "SrF₂(111)", "note": "[Sr with 2 Br] → [vacancy] + SrBr₂.", "r²SCAN+rVV10": 6.45, "HSE06-D3(BJ)": 6.55, "rev-vdW-DF2": 5.91, "RPBE": 4.41, "ωB97M-V": 6.53}, {"member": "YF₃(010)", "note": "[Y with 2 Br] → [vacancy] + YFBr₂. With 2 Br, a ligand is mainly bonded to a neighbouring Y atom.", "r²SCAN+rVV10": 6.37, "HSE06-D3(BJ)": 5.95, "rev-vdW-DF2": 5.42, "RPBE": 2.89, "ωB97M-V": 6.55}, {"member": "ZnF₂(110)", "note": "[Zn with 2 Br] → [vacancy] + ZnBr₂. In r²SCAN+rVV10 the vacancy can heal by 0.7 eV.", "r²SCAN+rVV10": 3.15, "HSE06-D3(BJ)": 2.75, "rev-vdW-DF2": 2.31, "RPBE": 0.43, "ωB97M-V": 2.93}, {"member": "ZnF₂(110) with one added ZnF₂ unit", "note": "[Zn with 2 Br] → [vacancy] + ZnBr₂.", "r²SCAN+rVV10": 1.9, "HSE06-D3(BJ)": 1.65, "rev-vdW-DF2": 1.29, "RPBE": -0.05, "ωB97M-V": 1.74}, {"member": "amorphous AlF₃", "note": "[Al with 2 Br] → [vacancy] + AlFBr₂. Its own record lists a doubt.", "r²SCAN+rVV10": 3.94, "HSE06-D3(BJ)": 3.65, "rev-vdW-DF2": 3.33, "RPBE": 1.9, "ωB97M-V": 3.84}, {"member": "amorphous AlOF", "note": "[Al with 2 Br] → [vacancy] + AlFBr₂. It starts from a rebuilt surface, 0.21 eV below the prepared one in r²SCAN+rVV10, in which the Al atom has 4 F and 2 O as neighbours. An O and an F have also traded sites about 5 Å from that atom, which gives 0.05 eV of that gain. With 2 Br, a ligand is mainly bonded to a neighbouring Al atom. Around the vacancy, 1 of the surface's own O has changed site. That state's energy includes this, on which the methods can differ much. By a learned potential, the surface with 2 Br on its Al atom and 2 F fewer is metastable by about 0.2 eV. In r²SCAN+rVV10 the vacancy can heal by 0.8 eV. Its own record lists a doubt.", "r²SCAN+rVV10": 5.27, "HSE06-D3(BJ)": 5.16, "rev-vdW-DF2": 4.31, "RPBE": 2.04, "ωB97M-V": 5.25}, {"member": "amorphous Al₂O₃ with 7.2 F per nm²", "note": "[Al with 2 Br] → [vacancy] + AlFBr₂. The whole face can rebuild to a lower form. Its own record lists a doubt.", "r²SCAN+rVV10": 3.1, "HSE06-D3(BJ)": 3.22, "rev-vdW-DF2": 2.65, "RPBE": 1.54, "ωB97M-V": 3.03}, {"member": "amorphous HfF₄", "note": "[Hf with 2 Br] → [vacancy] + HfF₂Br₂. Its own record lists a doubt.", "r²SCAN+rVV10": 2.92, "HSE06-D3(BJ)": 2.75, "rev-vdW-DF2": 2.15, "ωB97M-V": 3.01}, {"member": "amorphous HfOF₂", "note": "[Hf with 2 Br] → [vacancy] + HfF₂Br₂. It starts from a rebuilt surface, 0.24 eV below the prepared one in r²SCAN+rVV10, in which the Hf atom has moved 2.1 Å and has 6 F and 1 O as neighbours. With 2 Br, 1 of the surface's own F has gone to a new site, and that state's energy includes this, on which the methods can differ much. Its own record lists a doubt.", "r²SCAN+rVV10": 2.95, "HSE06-D3(BJ)": 2.68, "rev-vdW-DF2": 2.17, "RPBE": 0.18, "ωB97M-V": 3.08}, {"member": "amorphous HfO₂ with 6.7 F per nm²", "note": "[Hf with 2 Br] → [vacancy] + HfF₂Br₂. It starts from a rebuilt surface, 0.21 eV below the prepared one in r²SCAN+rVV10, in which the Hf atom has 5 F and 1 O as neighbours. An O and an F beside that atom have traded sites. Around the vacancy, 1 of the surface's own O has changed site. That state's energy includes this, on which the methods can differ much. The whole face can rebuild to a lower form. Its own record lists a doubt.", "r²SCAN+rVV10": 4.48, "HSE06-D3(BJ)": 4.53, "rev-vdW-DF2": 3.67, "RPBE": 1.88, "ωB97M-V": 4.65}, {"member": "amorphous ZrF₄", "note": "[Zr with 2 Br] → [vacancy] + ZrF₂Br₂. Its own record lists a doubt.", "r²SCAN+rVV10": 2.42, "HSE06-D3(BJ)": 2.39, "rev-vdW-DF2": 1.94, "ωB97M-V": 2.44}, {"member": "fluorinated bixbyite In₂O₃(111), with 3.4 F per nm²", "note": "[In with 2 Br] → [vacancy] + InFBr₂. By a learned potential, the surface with 2 Br on its In atom and 2 F fewer is metastable by about 0.7 eV.", "r²SCAN+rVV10": 5.94, "HSE06-D3(BJ)": 5.79, "rev-vdW-DF2": 4.85, "RPBE": 2.79, "ωB97M-V": 6.02}, {"member": "fluorinated monoclinic HfO₂(-111), with 18.3 F per nm²", "note": "[Hf with 2 Br] → [vacancy] + HfF₂Br₂. It starts from a rebuilt surface, 1.19 eV below the prepared one in r²SCAN+rVV10, in which the Hf atom has already come out onto the surface, 6.3 Å from its site, and has 6 F as neighbours. An O and an F have also traded sites 8 Å from that atom, which gives 0.2 eV of that gain. The whole face can rebuild to a lower form. Its own record lists a doubt.", "r²SCAN+rVV10": 2.65, "HSE06-D3(BJ)": 2.59, "rev-vdW-DF2": 2.07, "RPBE": 0.73, "ωB97M-V": 2.78}, {"member": "fluorinated monoclinic ZrO₂(-111), with 18.0 F per nm²", "note": "[Zr with 2 Br] → [vacancy] + ZrF₂Br₂. It starts from a rebuilt surface, 0.85 eV below the prepared one in r²SCAN+rVV10, in which the Zr atom has already come out onto the surface, 6.4 Å from its site, and has 6 F as neighbours. An O and an F have also traded sites 8 Å from that atom, which gives 0.2 eV of that gain. The whole face can rebuild to a lower form. Its own record lists a doubt.", "r²SCAN+rVV10": 2.56, "HSE06-D3(BJ)": 2.49, "rev-vdW-DF2": 2.01, "RPBE": 0.62, "ωB97M-V": 2.64}, {"member": "fluorinated rutile SnO₂(110), with 9.3 F per nm²", "note": "One of its states wasn't found as a sound minimum, though it may have one."}, {"member": "fluorinated wurtzite ZnO(10-10), with 11.9 F per nm²", "note": "[Zn with 2 Br] → [vacancy] + ZnBr₂. With 2 Br, 1 of the surface's own O has changed site. That state's energy includes this, on which the methods can differ much. With 2 Br, the Zn atom has moved 4.2 Å from its site, and is already partly removed. Around the vacancy, 1 of the surface's own O has changed site. That state's energy includes this, on which the methods can differ much. The whole face can rebuild to a lower form.", "r²SCAN+rVV10": 2.5, "HSE06-D3(BJ)": 2.24, "rev-vdW-DF2": 1.76, "ωB97M-V": 2.36}, {"member": "fluorinated α-Al₂O₃(0001), with 10.2 F per nm²", "note": "[Al with 2 Br] → [vacancy] + AlFBr₂. It starts from a rebuilt surface, 0.97 eV below the prepared one in r²SCAN+rVV10, in which the Al atom has moved 5.5 Å and has 3 F and 3 O as neighbours. Its own record lists a doubt.", "r²SCAN+rVV10": 4.22, "HSE06-D3(BJ)": 4.36, "rev-vdW-DF2": 3.78, "RPBE": 2.6, "ωB97M-V": 4.13}, {"member": "fluorinated α-Al₂O₃(0001), with 15.3 F per nm²", "note": "[Al with 2 Br] → [vacancy] + AlFBr₂. With 2 Br, 1 of the surface's own O has changed site. That state's energy includes this, on which the methods can differ much. With 2 Br, the Al atom has moved 2.7 Å from its site, and is already partly removed. By a learned potential, the surface with 2 Br on its Al atom and 2 F fewer is metastable by about 0.3 eV. Its own record lists a doubt.", "r²SCAN+rVV10": 2.19, "HSE06-D3(BJ)": 2.16, "rev-vdW-DF2": 1.74, "RPBE": 0.43, "ωB97M-V": 2.18}, {"member": "fluorinated β-Ga₂O₃(010), with 11.6 F per nm²", "note": "[Ga with 2 Br] → [vacancy] + GaFBr₂. By a learned potential, the surface with 2 Br on its Ga atom and 2 F fewer is metastable by about 0.5 eV. In r²SCAN+rVV10 the vacancy can heal by 1.2 eV. The whole face can rebuild to a lower form.", "r²SCAN+rVV10": 4.47, "HSE06-D3(BJ)": 4.13, "rev-vdW-DF2": 3.56, "RPBE": 1.43, "ωB97M-V": 4.4}, {"member": "α-AlF₃(01-12) at its fivefold site", "note": "[Al with 2 Br] → [vacancy] + AlFBr₂. By a learned potential, the surface with 2 Br on its Al atom and 2 F fewer is metastable by about 1.0 eV. In r²SCAN+rVV10 the vacancy can heal by 0.7 eV.", "r²SCAN+rVV10": 4.51, "HSE06-D3(BJ)": 4.08, "rev-vdW-DF2": 3.62, "RPBE": 1.48, "ωB97M-V": 4.38}, {"member": "α-AlF₃(01-12) at its sixfold site", "note": "[Al with 2 Br] → [vacancy] + AlFBr₂. By a learned potential, the surface with 2 Br on its Al atom and 2 F fewer is metastable by about 0.7 eV. In r²SCAN+rVV10 the vacancy can heal by 0.8 eV.", "r²SCAN+rVV10": 4.92, "HSE06-D3(BJ)": 4.57, "rev-vdW-DF2": 4.02, "RPBE": 2.0, "ωB97M-V": 4.77}, {"member": "α-AlF₃(01-12) with one added AlF₃ unit", "note": "[Al with 2 Br] → [vacancy] + AlFBr₂. With 2 Br, the Al atom has moved 3.3 Å from its site. By a learned potential, the surface with 2 Br on its Al atom and 2 F fewer is metastable by about 0.3 eV.", "r²SCAN+rVV10": 3.11, "HSE06-D3(BJ)": 2.89, "rev-vdW-DF2": 2.56, "RPBE": 1.3, "ωB97M-V": 3.01}, {"member": "α-AlF₃(11-20)", "note": "[Al with 2 Br] → [vacancy] + AlFBr₂. With 2 Br, a ligand is mainly bonded to a neighbouring Al atom. By a learned potential, the surface with 2 Br on its Al atom and 2 F fewer is metastable by about 0.6 eV. In r²SCAN+rVV10 the vacancy can heal by 0.9 eV.", "r²SCAN+rVV10": 3.66, "HSE06-D3(BJ)": 3.35, "rev-vdW-DF2": 2.91, "RPBE": 1.15, "ωB97M-V": 3.5}, {"member": "β-PbF₂(111)", "note": "[Pb with 2 Br] → [vacancy] + PbBr₂. With 2 Br, 4 of the surface's own F have gone to new sites, and that state's energy includes this, on which the methods can differ much. With a first anionic ligand this site rebuilds locally, which in three cases gained only 0.1 to 0.2 eV in r²SCAN+rVV10. The other methods probably differ mostly over that, and not over the exchange. The vacancy rebuilds likewise. The whole face can rebuild to a lower form. Its own record lists a doubt.", "r²SCAN+rVV10": 2.95, "HSE06-D3(BJ)": 2.95, "rev-vdW-DF2": 2.56, "RPBE": 0.98, "ωB97M-V": 2.97}, {"member": "β-ZrF₄(-111)", "note": "[Zr with 2 Br] → [vacancy] + ZrF₂Br₂.", "r²SCAN+rVV10": 2.27, "HSE06-D3(BJ)": 2.11, "rev-vdW-DF2": 1.57, "ωB97M-V": 2.26}, {"member": "β-ZrF₄(100)", "note": "[Zr with 2 Br] → [vacancy] + ZrF₂Br₂.", "r²SCAN+rVV10": 3.22, "HSE06-D3(BJ)": 2.97, "rev-vdW-DF2": 2.31, "RPBE": -0.02, "ωB97M-V": 3.32}, {"member": "β-ZrF₄(100) with one added ZrF₄ unit", "note": "[Zr with 2 Br] → [vacancy] + ZrF₂Br₂. It starts from a rebuilt surface, 0.06 eV below the prepared one in r²SCAN+rVV10, in which the Zr atom has 6 F as neighbours. HSE06-D3(BJ), rev-vdW-DF2 and above all RPBE put the prepared surface below the rebuilt one, which shifts their values wherever only one side is rebuilt. With 2 Br, 1 of the surface's own F has gone to a new site, and that state's energy includes this, on which the methods can differ much.", "r²SCAN+rVV10": 1.96, "HSE06-D3(BJ)": 1.56, "rev-vdW-DF2": 1.2, "RPBE": -0.91, "ωB97M-V": 2.0}]}, {"quantity": "the energy of the whole removal from this site, in eV", "methods_and_checks": ["A model of a step in thermal atomic layer etching. Materials and reagents are varied systematically, so this pair needn't be a known or workable etch. Each value is the energy of its equation's right side less the left, so a large positive one is a very unfavourable step. What isn't in square brackets is a gas. Each gas is the one written molecule, though some would condense or form dimers, as those of Al and Ga do strongly. Plane-wave PAW DFT, with no zero-point terms. Learned potentials proposed the structures, r²SCAN+rVV10 converged them, and any other method is a single point on those. RPBE has no dispersion term, so can put a state that dispersion binds, as it does a large adsorbed molecule, far too high. This sort missed our check against the temperatures at which chlorosilanes and TiCl₄ begin to etch fluoride powders, which tests only an order. Over 17 cases, the energy of an atom's whole removal from one flat face in r²SCAN+rVV10 put 28 of 38 like pairs (74%) in the measured order, where the mark was 75% and chance gives 50%. Those cases rest on seven slabs, and no other ligand or sort of surface was tested. With two or more ligands on the atom, one search alone can miss a far lower form. "], "members": [{"member": "CaF₂(111)", "note": "[surface] + 2 HBr → [vacancy] + CaBr₂ + 2 HF.", "r²SCAN+rVV10": 5.89, "HSE06-D3(BJ)": 5.62, "rev-vdW-DF2": 5.5, "RPBE": 4.23, "ωB97M-V": 5.91}, {"member": "CdF₂(111)", "note": "[surface] + 2 HBr → [vacancy] + CdBr₂ + 2 HF.", "r²SCAN+rVV10": 2.63, "HSE06-D3(BJ)": 1.84, "rev-vdW-DF2": 1.76, "RPBE": 0.42, "ωB97M-V": 2.49}, {"member": "GaF₃(01-12) at its fivefold site", "note": "[surface] + 2 HBr → [vacancy] + GaFBr₂ + 2 HF. In r²SCAN+rVV10 the vacancy can heal by 1.1 eV.", "r²SCAN+rVV10": 3.67, "HSE06-D3(BJ)": 3.0, "rev-vdW-DF2": 2.67, "RPBE": 1.23, "ωB97M-V": 3.45}, {"member": "GaF₃(01-12) at its sixfold site", "note": "[surface] + 2 HBr → [vacancy] + GaFBr₂ + 2 HF. In r²SCAN+rVV10 the vacancy can heal by 1.0 eV.", "r²SCAN+rVV10": 3.58, "HSE06-D3(BJ)": 2.88, "rev-vdW-DF2": 2.57, "RPBE": 1.01, "ωB97M-V": 3.29}, {"member": "GaF₃(01-12) with one added GaF₃ unit", "note": "[surface] + 2 HBr → [vacancy] + GaFBr₂ + 2 HF.", "r²SCAN+rVV10": 1.91, "rev-vdW-DF2": 1.1, "RPBE": -0.11, "ωB97M-V": 1.7}, {"member": "HfF₄(100)", "note": "[surface] + 2 HBr → [vacancy] + HfF₂Br₂ + 2 HF.", "r²SCAN+rVV10": 4.01, "HSE06-D3(BJ)": 3.44, "rev-vdW-DF2": 3.13, "ωB97M-V": 4.05}, {"member": "HfF₄(100) with one added HfF₄ unit", "note": "[surface] + 2 HBr → [vacancy] + HfF₂Br₂ + 2 HF. It starts from a rebuilt surface, 0.09 eV below the prepared one in r²SCAN+rVV10, in which the Hf atom has 6 F as neighbours. HSE06-D3(BJ), rev-vdW-DF2 and above all RPBE put the prepared surface below the rebuilt one, which shifts their values wherever only one side is rebuilt.", "r²SCAN+rVV10": 2.57, "HSE06-D3(BJ)": 1.82, "rev-vdW-DF2": 1.71, "ωB97M-V": 2.63}, {"member": "InF₃(01-12)", "note": "[surface] + 2 HBr → [vacancy] + InFBr₂ + 2 HF.", "r²SCAN+rVV10": 3.14, "HSE06-D3(BJ)": 2.5, "rev-vdW-DF2": 2.2, "RPBE": 0.9, "ωB97M-V": 2.93}, {"member": "LaF₃(0001)", "note": "[surface] + 2 HBr → [vacancy] + LaFBr₂ + 2 HF.", "r²SCAN+rVV10": 6.21, "HSE06-D3(BJ)": 5.63, "rev-vdW-DF2": 5.42, "RPBE": 3.11, "ωB97M-V": 6.41}, {"member": "MgF₂(110)", "note": "[surface] + 2 HBr → [vacancy] + MgBr₂ + 2 HF. In r²SCAN+rVV10 the vacancy can heal by 1.0 eV.", "r²SCAN+rVV10": 5.6, "HSE06-D3(BJ)": 5.2, "rev-vdW-DF2": 4.99, "RPBE": 3.85, "ωB97M-V": 5.35}, {"member": "NiF₂(110)", "note": "[surface] + 2 HBr → [vacancy] + NiBr₂ + 2 HF. In r²SCAN+rVV10 the vacancy can heal by 0.9 eV. HSE06-D3(BJ) and rev-vdW-DF2 are less sure here.", "r²SCAN+rVV10": 4.04, "HSE06-D3(BJ)": 3.53, "rev-vdW-DF2": 2.52, "RPBE": 1.19, "ωB97M-V": 4.12}, {"member": "ScF₃(100) at its fivefold site", "note": "[surface] + 2 HBr → [vacancy] + ScFBr₂ + 2 HF. In r²SCAN+rVV10 the vacancy can heal by 0.5 eV. Its own record lists a doubt.", "r²SCAN+rVV10": 5.2, "HSE06-D3(BJ)": 5.57, "rev-vdW-DF2": 5.08, "RPBE": 4.83, "ωB97M-V": 5.28}, {"member": "ScF₃(100) at its sixfold site", "note": "[surface] + 2 HBr → [vacancy] + ScFBr₂ + 2 HF. Its own record lists a doubt.", "r²SCAN+rVV10": 4.73, "HSE06-D3(BJ)": 5.11, "rev-vdW-DF2": 4.64, "RPBE": 4.46, "ωB97M-V": 4.78}, {"member": "SnF₄(001)", "note": "[surface] + 2 HBr → [vacancy] + SnF₂Br₂ + 2 HF.", "r²SCAN+rVV10": 3.4, "HSE06-D3(BJ)": 2.68, "rev-vdW-DF2": 2.11, "ωB97M-V": 3.09}, {"member": "SrF₂(111)", "note": "[surface] + 2 HBr → [vacancy] + SrBr₂ + 2 HF.", "r²SCAN+rVV10": 5.98, "HSE06-D3(BJ)": 5.69, "rev-vdW-DF2": 5.66, "RPBE": 4.41, "ωB97M-V": 5.99}, {"member": "YF₃(010)", "note": "[surface] + 2 HBr → [vacancy] + YFBr₂ + 2 HF.", "r²SCAN+rVV10": 6.5, "HSE06-D3(BJ)": 5.77, "rev-vdW-DF2": 5.7, "RPBE": 3.58, "ωB97M-V": 6.59}, {"member": "ZnF₂(110)", "note": "[surface] + 2 HBr → [vacancy] + ZnBr₂ + 2 HF. In r²SCAN+rVV10 the vacancy can heal by 0.7 eV.", "r²SCAN+rVV10": 2.38, "HSE06-D3(BJ)": 1.76, "rev-vdW-DF2": 1.56, "RPBE": 0.27, "ωB97M-V": 2.15}, {"member": "ZnF₂(110) with one added ZnF₂ unit", "note": "[surface] + 2 HBr → [vacancy] + ZnBr₂ + 2 HF.", "r²SCAN+rVV10": 0.91, "HSE06-D3(BJ)": 0.33, "ωB97M-V": 0.7}, {"member": "amorphous AlF₃", "note": "[surface] + 2 HBr → [vacancy] + AlFBr₂ + 2 HF. Its own record lists a doubt.", "r²SCAN+rVV10": 4.83, "HSE06-D3(BJ)": 4.2, "rev-vdW-DF2": 4.18, "RPBE": 2.82, "ωB97M-V": 4.63}, {"member": "amorphous AlOF", "note": "[surface] + 2 HBr → [vacancy] + AlFBr₂ + 2 HF. It starts from a rebuilt surface, 0.21 eV below the prepared one in r²SCAN+rVV10, in which the Al atom has 4 F and 2 O as neighbours. An O and an F have also traded sites about 5 Å from that atom, which gives 0.05 eV of that gain. Around the vacancy, 1 of the surface's own O has changed site. That state's energy includes this, on which the methods can differ much. In r²SCAN+rVV10 the vacancy can heal by 0.8 eV. Its own record lists a doubt.", "r²SCAN+rVV10": 6.01, "HSE06-D3(BJ)": 5.51, "rev-vdW-DF2": 5.08, "RPBE": 3.18, "ωB97M-V": 5.84}, {"member": "amorphous Al₂O₃ with 7.2 F per nm²", "note": "[surface] + 2 HBr → [vacancy] + AlFBr₂ + 2 HF. The whole face can rebuild to a lower form. Its own record lists a doubt.", "r²SCAN+rVV10": 3.76, "HSE06-D3(BJ)": 3.48, "rev-vdW-DF2": 3.25, "RPBE": 2.14, "ωB97M-V": 3.59}, {"member": "amorphous HfF₄", "note": "[surface] + 2 HBr → [vacancy] + HfF₂Br₂ + 2 HF. Its own record lists a doubt.", "r²SCAN+rVV10": 3.36, "HSE06-D3(BJ)": 2.94, "rev-vdW-DF2": 2.67, "RPBE": 1.16, "ωB97M-V": 3.42}, {"member": "amorphous HfOF₂", "note": "[surface] + 2 HBr → [vacancy] + HfF₂Br₂ + 2 HF. It starts from a rebuilt surface, 0.24 eV below the prepared one in r²SCAN+rVV10, in which the Hf atom has moved 2.1 Å and has 6 F and 1 O as neighbours. Its own record lists a doubt.", "r²SCAN+rVV10": 3.55, "HSE06-D3(BJ)": 2.86, "rev-vdW-DF2": 2.69, "ωB97M-V": 3.65}, {"member": "amorphous HfO₂ with 6.7 F per nm²", "note": "[surface] + 2 HBr → [vacancy] + HfF₂Br₂ + 2 HF. It starts from a rebuilt surface, 0.21 eV below the prepared one in r²SCAN+rVV10, in which the Hf atom has 5 F and 1 O as neighbours. An O and an F beside that atom have traded sites. Around the vacancy, 1 of the surface's own O has changed site. That state's energy includes this, on which the methods can differ much. The whole face can rebuild to a lower form. Its own record lists a doubt.", "r²SCAN+rVV10": 4.89, "HSE06-D3(BJ)": 4.48, "rev-vdW-DF2": 4.07, "RPBE": 2.41, "ωB97M-V": 5.03}, {"member": "amorphous ZrF₄", "note": "[surface] + 2 HBr → [vacancy] + ZrF₂Br₂ + 2 HF. Its own record lists a doubt.", "r²SCAN+rVV10": 3.33, "HSE06-D3(BJ)": 2.97, "rev-vdW-DF2": 2.84, "ωB97M-V": 3.4}, {"member": "fluorinated bixbyite In₂O₃(111), with 3.4 F per nm²", "note": "[surface] + 2 HBr → [vacancy] + InFBr₂ + 2 HF.", "r²SCAN+rVV10": 4.93, "HSE06-D3(BJ)": 4.26, "rev-vdW-DF2": 3.89, "RPBE": 2.28, "ωB97M-V": 4.93}, {"member": "fluorinated monoclinic HfO₂(-111), with 18.3 F per nm²", "note": "[surface] + 2 HBr → [vacancy] + HfF₂Br₂ + 2 HF. It starts from a rebuilt surface, 1.19 eV below the prepared one in r²SCAN+rVV10, in which the Hf atom has already come out onto the surface, 6.3 Å from its site, and has 6 F as neighbours. An O and an F have also traded sites 8 Å from that atom, which gives 0.2 eV of that gain. The whole face can rebuild to a lower form. Its own record lists a doubt.", "r²SCAN+rVV10": 3.14, "HSE06-D3(BJ)": 2.8, "rev-vdW-DF2": 2.63, "RPBE": 1.47, "ωB97M-V": 3.23}, {"member": "fluorinated monoclinic ZrO₂(-111), with 18.0 F per nm²", "note": "[surface] + 2 HBr → [vacancy] + ZrF₂Br₂ + 2 HF. It starts from a rebuilt surface, 0.85 eV below the prepared one in r²SCAN+rVV10, in which the Zr atom has already come out onto the surface, 6.4 Å from its site, and has 6 F as neighbours. An O and an F have also traded sites 8 Å from that atom, which gives 0.2 eV of that gain. The whole face can rebuild to a lower form. Its own record lists a doubt.", "r²SCAN+rVV10": 3.01, "HSE06-D3(BJ)": 2.7, "rev-vdW-DF2": 2.55, "RPBE": 1.36, "ωB97M-V": 3.13}, {"member": "fluorinated rutile SnO₂(110), with 9.3 F per nm²", "note": "[surface] + 2 HBr → [vacancy] + SnF₂Br₂ + 2 HF. Its own record lists a doubt.", "r²SCAN+rVV10": 4.79, "HSE06-D3(BJ)": 4.37, "rev-vdW-DF2": 3.52, "RPBE": 1.55, "ωB97M-V": 4.78}, {"member": "fluorinated wurtzite ZnO(10-10), with 11.9 F per nm²", "note": "[surface] + 2 HBr → [vacancy] + ZnBr₂ + 2 HF. Around the vacancy, 1 of the surface's own O has changed site. That state's energy includes this, on which the methods can differ much. The whole face can rebuild to a lower form.", "r²SCAN+rVV10": 1.11, "HSE06-D3(BJ)": 0.76, "rev-vdW-DF2": 0.68}, {"member": "fluorinated α-Al₂O₃(0001), with 10.2 F per nm²", "note": "[surface] + 2 HBr → [vacancy] + AlFBr₂ + 2 HF. It starts from a rebuilt surface, 0.97 eV below the prepared one in r²SCAN+rVV10, in which the Al atom has moved 5.5 Å and has 3 F and 3 O as neighbours. Its own record lists a doubt.", "r²SCAN+rVV10": 4.89, "HSE06-D3(BJ)": 4.56, "rev-vdW-DF2": 4.38, "RPBE": 3.25, "ωB97M-V": 4.74}, {"member": "fluorinated α-Al₂O₃(0001), with 15.3 F per nm²", "note": "[surface] + 2 HBr → [vacancy] + AlFBr₂ + 2 HF. Its own record lists a doubt.", "r²SCAN+rVV10": 5.3, "HSE06-D3(BJ)": 4.87, "rev-vdW-DF2": 4.5, "RPBE": 2.84, "ωB97M-V": 5.1}, {"member": "fluorinated β-Ga₂O₃(010), with 11.6 F per nm²", "note": "[surface] + 2 HBr → [vacancy] + GaFBr₂ + 2 HF. In r²SCAN+rVV10 the vacancy can heal by 1.2 eV. The whole face can rebuild to a lower form.", "r²SCAN+rVV10": 3.89, "HSE06-D3(BJ)": 3.12, "rev-vdW-DF2": 2.92, "RPBE": 1.16, "ωB97M-V": 3.81}, {"member": "α-AlF₃(01-12) at its fivefold site", "note": "[surface] + 2 HBr → [vacancy] + AlFBr₂ + 2 HF. In r²SCAN+rVV10 the vacancy can heal by 0.7 eV.", "r²SCAN+rVV10": 6.13, "HSE06-D3(BJ)": 5.5, "rev-vdW-DF2": 5.25, "RPBE": 3.63, "ωB97M-V": 5.9}, {"member": "α-AlF₃(01-12) at its sixfold site", "note": "[surface] + 2 HBr → [vacancy] + AlFBr₂ + 2 HF. In r²SCAN+rVV10 the vacancy can heal by 0.8 eV.", "r²SCAN+rVV10": 6.2, "HSE06-D3(BJ)": 5.57, "rev-vdW-DF2": 5.3, "RPBE": 3.71, "ωB97M-V": 5.96}, {"member": "α-AlF₃(01-12) with one added AlF₃ unit", "note": "[surface] + 2 HBr → [vacancy] + AlFBr₂ + 2 HF.", "r²SCAN+rVV10": 3.95, "HSE06-D3(BJ)": 3.46, "rev-vdW-DF2": 3.34, "RPBE": 2.2, "ωB97M-V": 3.75}, {"member": "α-AlF₃(11-20)", "note": "[surface] + 2 HBr → [vacancy] + AlFBr₂ + 2 HF. In r²SCAN+rVV10 the vacancy can heal by 0.9 eV.", "r²SCAN+rVV10": 4.72, "HSE06-D3(BJ)": 4.18, "rev-vdW-DF2": 4.01, "RPBE": 2.62, "ωB97M-V": 4.49}, {"member": "β-PbF₂(111)", "note": "[surface] + 2 HBr → [vacancy] + PbBr₂ + 2 HF. With a first anionic ligand this site rebuilds locally, which in three cases gained only 0.1 to 0.2 eV in r²SCAN+rVV10. The other methods probably differ mostly over that, and not over the exchange. The vacancy rebuilds likewise. The whole face can rebuild to a lower form. Its own record lists a doubt.", "r²SCAN+rVV10": 1.62, "HSE06-D3(BJ)": 1.76, "rev-vdW-DF2": 2.17, "ωB97M-V": 1.69}, {"member": "β-ZrF₄(-111)", "note": "[surface] + 2 HBr → [vacancy] + ZrF₂Br₂ + 2 HF.", "r²SCAN+rVV10": 3.1, "HSE06-D3(BJ)": 2.66, "rev-vdW-DF2": 2.48, "RPBE": 0.99, "ωB97M-V": 3.17}, {"member": "β-ZrF₄(100)", "note": "[surface] + 2 HBr → [vacancy] + ZrF₂Br₂ + 2 HF.", "r²SCAN+rVV10": 3.81, "HSE06-D3(BJ)": 3.34, "rev-vdW-DF2": 3.02, "RPBE": 1.12, "ωB97M-V": 3.92}, {"member": "β-ZrF₄(100) with one added ZrF₄ unit", "note": "[surface] + 2 HBr → [vacancy] + ZrF₂Br₂ + 2 HF. It starts from a rebuilt surface, 0.06 eV below the prepared one in r²SCAN+rVV10, in which the Zr atom has 6 F as neighbours. HSE06-D3(BJ), rev-vdW-DF2 and above all RPBE put the prepared surface below the rebuilt one, which shifts their values wherever only one side is rebuilt.", "r²SCAN+rVV10": 2.46, "HSE06-D3(BJ)": 1.78, "rev-vdW-DF2": 1.66, "RPBE": -0.4, "ωB97M-V": 2.55}]}, {"quantity": "the energy of the whole removal from the bulk crystal, in eV", "methods_and_checks": ["A model of a step in thermal atomic layer etching. Materials and reagents are varied systematically, so this pair needn't be a known or workable etch. Each value is the energy of its equation's right side less the left, so a large positive one is a very unfavourable step. What isn't in square brackets is a gas. Each gas is the one written molecule, though some would condense or form dimers, as those of Al and Ga do strongly. Plane-wave PAW DFT, with no zero-point terms. Learned potentials proposed the structures, r²SCAN+rVV10 converged them, and any other method is a single point on those. RPBE has no dispersion term, so can put a state that dispersion binds, as it does a large adsorbed molecule, far too high. This sort missed our check against the temperatures at which chlorosilanes and TiCl₄ begin to etch fluoride powders, which tests only an order. Over 17 cases, the energy of an atom's whole removal from one flat face in r²SCAN+rVV10 put 28 of 38 like pairs (74%) in the measured order, where the mark was 75% and chance gives 50%. Those cases rest on seven slabs, and no other ligand or sort of surface was tested. With two or more ligands on the atom, one search alone can miss a far lower form. "], "members": [{"member": "CaF₂(111)", "note": "[Ca's share of the crystal] + 2 HBr → CaBr₂ + 2 HF. It doesn't depend on the face.", "r²SCAN+rVV10": 3.96, "HSE06-D3(BJ)": 3.74, "rev-vdW-DF2": 3.71, "RPBE": 2.68, "ωB97M-V": 3.85}, {"member": "CdF₂(111)", "note": "[Cd's share of the crystal] + 2 HBr → CdBr₂ + 2 HF. It doesn't depend on the face.", "r²SCAN+rVV10": 1.15, "HSE06-D3(BJ)": 0.57, "rev-vdW-DF2": 0.51, "RPBE": -0.49}, {"member": "GaF₃(01-12) at its fivefold site", "note": "[Ga's share of the crystal] + 2 HBr → GaFBr₂ + 2 HF. It doesn't depend on the face.", "r²SCAN+rVV10": 1.84, "HSE06-D3(BJ)": 1.3, "rev-vdW-DF2": 1.16, "RPBE": 0.09, "ωB97M-V": 1.66}, {"member": "GaF₃(01-12) at its sixfold site", "note": "[Ga's share of the crystal] + 2 HBr → GaFBr₂ + 2 HF. It doesn't depend on the face.", "r²SCAN+rVV10": 1.84, "HSE06-D3(BJ)": 1.3, "rev-vdW-DF2": 1.16, "RPBE": 0.09, "ωB97M-V": 1.66}, {"member": "GaF₃(01-12) with one added GaF₃ unit", "note": "[Ga's share of the crystal] + 2 HBr → GaFBr₂ + 2 HF. It doesn't depend on the face.", "r²SCAN+rVV10": 1.84, "HSE06-D3(BJ)": 1.3, "rev-vdW-DF2": 1.16, "RPBE": 0.09, "ωB97M-V": 1.66}, {"member": "HfF₄(100)", "note": "[Hf's share of the crystal] + 2 HBr → HfF₂Br₂ + 2 HF. It doesn't depend on the face.", "r²SCAN+rVV10": 3.09, "HSE06-D3(BJ)": 2.6, "rev-vdW-DF2": 2.42, "RPBE": 0.93, "ωB97M-V": 3.14}, {"member": "HfF₄(100) with one added HfF₄ unit", "note": "[Hf's share of the crystal] + 2 HBr → HfF₂Br₂ + 2 HF. It doesn't depend on the face.", "r²SCAN+rVV10": 3.09, "HSE06-D3(BJ)": 2.6, "rev-vdW-DF2": 2.42, "RPBE": 0.93, "ωB97M-V": 3.14}, {"member": "InF₃(01-12)", "note": "[In's share of the crystal] + 2 HBr → InFBr₂ + 2 HF. It doesn't depend on the face.", "r²SCAN+rVV10": 1.95, "HSE06-D3(BJ)": 1.42, "rev-vdW-DF2": 1.29, "ωB97M-V": 1.76}, {"member": "LaF₃(0001)", "note": "[La's share of the crystal] + 2 HBr → LaFBr₂ + 2 HF. It doesn't depend on the face.", "r²SCAN+rVV10": 4.48, "HSE06-D3(BJ)": 4.17, "rev-vdW-DF2": 4.02, "RPBE": 2.44, "ωB97M-V": 4.64}, {"member": "MgF₂(110)", "note": "[Mg's share of the crystal] + 2 HBr → MgBr₂ + 2 HF. It doesn't depend on the face.", "r²SCAN+rVV10": 3.77, "HSE06-D3(BJ)": 3.49, "rev-vdW-DF2": 3.39, "RPBE": 2.52, "ωB97M-V": 3.58}, {"member": "NiF₂(110)", "note": "[Ni's share of the crystal] + 2 HBr → NiBr₂ + 2 HF. It doesn't depend on the face.", "r²SCAN+rVV10": 2.08, "HSE06-D3(BJ)": 1.72, "rev-vdW-DF2": 1.0, "RPBE": 0.1, "ωB97M-V": 2.12}, {"member": "ScF₃(100) at its fivefold site", "note": "[Sc's share of the crystal] + 2 HBr → ScFBr₂ + 2 HF. It doesn't depend on the face. Its own record lists a doubt.", "r²SCAN+rVV10": 3.92, "HSE06-D3(BJ)": 3.74, "rev-vdW-DF2": 3.56, "RPBE": 2.74, "ωB97M-V": 3.98}, {"member": "ScF₃(100) at its sixfold site", "note": "[Sc's share of the crystal] + 2 HBr → ScFBr₂ + 2 HF. It doesn't depend on the face. Its own record lists a doubt.", "r²SCAN+rVV10": 3.92, "HSE06-D3(BJ)": 3.74, "rev-vdW-DF2": 3.56, "RPBE": 2.74, "ωB97M-V": 3.98}, {"member": "SnF₄(001)", "note": "[Sn's share of the crystal] + 2 HBr → SnF₂Br₂ + 2 HF. It doesn't depend on the face.", "r²SCAN+rVV10": 0.96, "HSE06-D3(BJ)": 0.38, "rev-vdW-DF2": 0.3, "ωB97M-V": 0.76}, {"member": "SrF₂(111)", "note": "[Sr's share of the crystal] + 2 HBr → SrBr₂ + 2 HF. It doesn't depend on the face.", "r²SCAN+rVV10": 3.82, "HSE06-D3(BJ)": 3.62, "rev-vdW-DF2": 3.64, "RPBE": 2.65, "ωB97M-V": 3.75}, {"member": "YF₃(010)", "note": "[Y's share of the crystal] + 2 HBr → YFBr₂ + 2 HF. It doesn't depend on the face.", "r²SCAN+rVV10": 4.75, "HSE06-D3(BJ)": 4.3, "rev-vdW-DF2": 4.22, "RPBE": 2.68, "ωB97M-V": 4.76}, {"member": "ZnF₂(110)", "note": "[Zn's share of the crystal] + 2 HBr → ZnBr₂ + 2 HF. It doesn't depend on the face.", "r²SCAN+rVV10": 1.2, "rev-vdW-DF2": 0.64, "ωB97M-V": 1.02}, {"member": "ZnF₂(110) with one added ZnF₂ unit", "note": "[Zn's share of the crystal] + 2 HBr → ZnBr₂ + 2 HF. It doesn't depend on the face.", "r²SCAN+rVV10": 1.2, "rev-vdW-DF2": 0.64, "ωB97M-V": 1.02}, {"member": "α-AlF₃(01-12) at its fivefold site", "note": "[Al's share of the crystal] + 2 HBr → AlFBr₂ + 2 HF. It doesn't depend on the face.", "r²SCAN+rVV10": 3.87, "HSE06-D3(BJ)": 3.41, "rev-vdW-DF2": 3.32, "RPBE": 2.2, "ωB97M-V": 3.69}, {"member": "α-AlF₃(01-12) at its sixfold site", "note": "[Al's share of the crystal] + 2 HBr → AlFBr₂ + 2 HF. It doesn't depend on the face.", "r²SCAN+rVV10": 3.87, "HSE06-D3(BJ)": 3.41, "rev-vdW-DF2": 3.32, "RPBE": 2.2, "ωB97M-V": 3.69}, {"member": "α-AlF₃(01-12) with one added AlF₃ unit", "note": "[Al's share of the crystal] + 2 HBr → AlFBr₂ + 2 HF. It doesn't depend on the face.", "r²SCAN+rVV10": 3.87, "HSE06-D3(BJ)": 3.41, "rev-vdW-DF2": 3.32, "RPBE": 2.2, "ωB97M-V": 3.69}, {"member": "α-AlF₃(11-20)", "note": "[Al's share of the crystal] + 2 HBr → AlFBr₂ + 2 HF. It doesn't depend on the face.", "r²SCAN+rVV10": 3.87, "HSE06-D3(BJ)": 3.41, "rev-vdW-DF2": 3.32, "RPBE": 2.2, "ωB97M-V": 3.69}, {"member": "β-PbF₂(111)", "note": "[Pb's share of the crystal] + 2 HBr → PbBr₂ + 2 HF. It doesn't depend on the face. Its own record lists a doubt.", "r²SCAN+rVV10": 1.35, "HSE06-D3(BJ)": 1.01, "rev-vdW-DF2": 1.14, "RPBE": 0.27, "ωB97M-V": 1.31}, {"member": "β-ZrF₄(-111)", "note": "[Zr's share of the crystal] + 2 HBr → ZrF₂Br₂ + 2 HF. It doesn't depend on the face.", "r²SCAN+rVV10": 2.95, "HSE06-D3(BJ)": 2.52, "rev-vdW-DF2": 2.34, "RPBE": 0.84, "ωB97M-V": 3.05}, {"member": "β-ZrF₄(100)", "note": "[Zr's share of the crystal] + 2 HBr → ZrF₂Br₂ + 2 HF. It doesn't depend on the face.", "r²SCAN+rVV10": 2.95, "HSE06-D3(BJ)": 2.52, "rev-vdW-DF2": 2.34, "RPBE": 0.84, "ωB97M-V": 3.05}, {"member": "β-ZrF₄(100) with one added ZrF₄ unit", "note": "[Zr's share of the crystal] + 2 HBr → ZrF₂Br₂ + 2 HF. It doesn't depend on the face.", "r²SCAN+rVV10": 2.95, "HSE06-D3(BJ)": 2.52, "rev-vdW-DF2": 2.34, "RPBE": 0.84, "ωB97M-V": 3.05}]}, {"quantity": "the energy to take up the last ligand from another reagent, in eV", "methods_and_checks": ["A model of a step in thermal atomic layer etching. Materials and reagents are varied systematically, so this pair needn't be a known or workable etch. Each value is the energy of its equation's right side less the left, so a large positive one is a very unfavourable step. What isn't in square brackets is a gas. Each gas is the one written molecule, though some would condense or form dimers, as those of Al and Ga do strongly. Plane-wave PAW DFT, with no zero-point terms. Learned potentials proposed the structures, r²SCAN+rVV10 converged them, and any other method is a single point on those. RPBE has no dispersion term, so can put a state that dispersion binds, as it does a large adsorbed molecule, far too high. This sort missed our check against the temperatures at which chlorosilanes and TiCl₄ begin to etch fluoride powders, which tests only an order. Over 17 cases, the energy of an atom's whole removal from one flat face in r²SCAN+rVV10 put 28 of 38 like pairs (74%) in the measured order, where the mark was 75% and chance gives 50%. Those cases rest on seven slabs, and no other ligand or sort of surface was tested. With two or more ligands on the atom, one search alone can miss a far lower form. "], "members": [{"member": "CaF₂(111)", "note": "[Ca with 1 Br] + SiBr₄ → [Ca with 2 Br] + SiFBr₃.", "r²SCAN+rVV10": -0.68, "HSE06-D3(BJ)": -0.73, "rev-vdW-DF2": -0.51, "RPBE": -0.33, "ωB97M-V": -0.69}, {"member": "CdF₂(111)", "note": "[Cd with 1 Br] + SiBr₄ → [Cd with 2 Br] + SiFBr₃.", "r²SCAN+rVV10": -1.49, "HSE06-D3(BJ)": -1.55, "rev-vdW-DF2": -1.39, "RPBE": -1.11, "ωB97M-V": -1.48}, {"member": "GaF₃(01-12) at its fivefold site", "note": "[Ga with 1 Br] + SiBr₄ → [Ga with 2 Br] + SiFBr₃. By a learned potential, the surface with 2 Br on its Ga atom and 2 F fewer is metastable by about 0.8 eV.", "r²SCAN+rVV10": -0.39, "RPBE": 0.1, "ωB97M-V": -0.37}, {"member": "GaF₃(01-12) at its sixfold site", "note": "[Ga with 1 Br] + SiBr₄ → [Ga with 2 Br] + SiFBr₃. By a learned potential, the surface with 2 Br on its Ga atom and 2 F fewer is metastable by about 0.5 eV.", "r²SCAN+rVV10": -0.56, "HSE06-D3(BJ)": -0.5, "rev-vdW-DF2": -0.52, "RPBE": -0.08, "ωB97M-V": -0.51}, {"member": "GaF₃(01-12) with one added GaF₃ unit", "note": "[Ga with 1 Br] + SiBr₄ → [Ga with 2 Br] + SiFBr₃.", "HSE06-D3(BJ)": -0.85, "rev-vdW-DF2": -0.85}, {"member": "GaN(0001), with three F for every four top Ga atoms", "note": "[Ga with 1 Br] + SiBr₄ → [Ga with 2 Br] + SiFBr₃. With 1 Br, 1 of the surface's own F has gone to a new site, and that state's energy includes this, on which the methods can differ much. With 1 Br, a ligand is mainly bonded to a neighbouring Ga atom. With 2 Br, a ligand is mainly bonded to a neighbouring Ga atom. Its own record lists a doubt.", "r²SCAN+rVV10": -1.11, "HSE06-D3(BJ)": -1.23, "rev-vdW-DF2": -1.05, "RPBE": -0.8, "ωB97M-V": -1.12}, {"member": "HfF₄(100)", "note": "[Hf with 1 Br] + SiBr₄ → [Hf with 2 Br] + SiFBr₃. By a learned potential, the surface with 2 Br on its Hf atom and 2 F fewer is metastable by about 0.2 eV.", "HSE06-D3(BJ)": -0.14, "rev-vdW-DF2": -0.01, "RPBE": 0.3, "ωB97M-V": -0.2}, {"member": "HfF₄(100) with one added HfF₄ unit", "note": "[Hf with 1 Br] + SiBr₄ → [Hf with 2 Br] + SiFBr₃. It starts from a rebuilt surface, 0.09 eV below the prepared one in r²SCAN+rVV10, in which the Hf atom has 6 F as neighbours. HSE06-D3(BJ), rev-vdW-DF2 and above all RPBE put the prepared surface below the rebuilt one, which shifts their values wherever only one side is rebuilt.", "r²SCAN+rVV10": -0.14, "HSE06-D3(BJ)": -0.38, "ωB97M-V": -0.14}, {"member": "InF₃(01-12)", "note": "[In with 1 Br] + SiBr₄ → [In with 2 Br] + SiFBr₃. By a learned potential, the surface with 2 Br on its In atom and 2 F fewer is metastable by about 0.5 eV.", "r²SCAN+rVV10": -0.61, "HSE06-D3(BJ)": -0.61, "rev-vdW-DF2": -0.6, "ωB97M-V": -0.61}, {"member": "LaF₃(0001)", "note": "[La with 1 Br] + SiBr₄ → [La with 2 Br] + SiFBr₃.", "r²SCAN+rVV10": -0.76, "HSE06-D3(BJ)": -0.82, "rev-vdW-DF2": -0.61, "RPBE": -0.39, "ωB97M-V": -0.81}, {"member": "MgF₂(110)", "note": "No reliable value was found."}, {"member": "ScF₃(100) at its fivefold site", "note": "[Sc with 1 Br] + SiBr₄ → [Sc with 2 Br] + SiFBr₃. Its own record lists a doubt.", "r²SCAN+rVV10": -0.53, "HSE06-D3(BJ)": -0.39, "RPBE": 0.2, "ωB97M-V": -0.51}, {"member": "ScF₃(100) at its sixfold site", "note": "[Sc with 1 Br] + SiBr₄ → [Sc with 2 Br] + SiFBr₃. Its own record lists a doubt.", "r²SCAN+rVV10": -0.57, "HSE06-D3(BJ)": -0.41, "ωB97M-V": -0.55}, {"member": "SnF₄(001)", "note": "[Sn with 1 Br] + SiBr₄ → [Sn with 2 Br] + SiFBr₃. By a learned potential, the surface with 2 Br on its Sn atom and 2 F fewer is metastable by about 0.9 eV.", "r²SCAN+rVV10": 0.07, "HSE06-D3(BJ)": 0.01, "rev-vdW-DF2": 0.0, "RPBE": 0.18}, {"member": "SrF₂(111)", "note": "[Sr with 1 Br] + SiBr₄ → [Sr with 2 Br] + SiFBr₃.", "HSE06-D3(BJ)": -0.77, "RPBE": -0.39, "ωB97M-V": -0.73}, {"member": "YF₃(010)", "note": "[Y with 1 Br] + SiBr₄ → [Y with 2 Br] + SiFBr₃. With 2 Br, a ligand is mainly bonded to a neighbouring Y atom.", "r²SCAN+rVV10": -0.49, "HSE06-D3(BJ)": -0.5, "RPBE": -0.1, "ωB97M-V": -0.52}, {"member": "ZnF₂(110)", "note": "[Zn with 1 Br] + SiBr₄ → [Zn with 2 Br] + SiFBr₃.", "r²SCAN+rVV10": -0.91, "rev-vdW-DF2": -0.78, "RPBE": -0.42, "ωB97M-V": -0.86}, {"member": "ZnF₂(110) with one added ZnF₂ unit", "note": "[Zn with 1 Br] + SiBr₄ → [Zn with 2 Br] + SiFBr₃.", "HSE06-D3(BJ)": -1.01, "rev-vdW-DF2": -0.93, "RPBE": -0.76, "ωB97M-V": -0.99}, {"member": "amorphous AlF₃", "note": "[Al with 1 Br] + SiBr₄ → [Al with 2 Br] + SiFBr₃. Its own record lists a doubt.", "r²SCAN+rVV10": -0.02, "HSE06-D3(BJ)": -0.09, "rev-vdW-DF2": 0.0, "RPBE": 0.09, "ωB97M-V": -0.07}, {"member": "amorphous AlOF", "note": "[Al with 1 Br] + SiBr₄ → [Al with 2 Br] + SiFBr₃. It starts from a rebuilt surface, 0.21 eV below the prepared one in r²SCAN+rVV10, in which the Al atom has 4 F and 2 O as neighbours. An O and an F have also traded sites about 5 Å from that atom, which gives 0.05 eV of that gain. With 1 Br, 1 of the surface's own O has changed site. That state's energy includes this, on which the methods can differ much. With 2 Br, a ligand is mainly bonded to a neighbouring Al atom. By a learned potential, the surface with 2 Br on its Al atom and 2 F fewer is metastable by about 0.2 eV. Its own record lists a doubt.", "r²SCAN+rVV10": -0.08, "rev-vdW-DF2": -0.04, "RPBE": 0.23, "ωB97M-V": -0.2}, {"member": "amorphous Al₂O₃ with 7.2 F per nm²", "note": "[Al with 1 Br] + SiBr₄ → [Al with 2 Br] + SiFBr₃. The whole face can rebuild to a lower form. Its own record lists a doubt.", "r²SCAN+rVV10": -0.14, "rev-vdW-DF2": -0.14, "RPBE": -0.18, "ωB97M-V": -0.18}, {"member": "amorphous HfF₄", "note": "[Hf with 1 Br] + SiBr₄ → [Hf with 2 Br] + SiFBr₃. Its own record lists a doubt.", "rev-vdW-DF2": -0.18, "RPBE": 0.05}, {"member": "amorphous HfOF₂", "note": "[Hf with 1 Br] + SiBr₄ → [Hf with 2 Br] + SiFBr₃. It starts from a rebuilt surface, 0.24 eV below the prepared one in r²SCAN+rVV10, in which the Hf atom has moved 2.1 Å and has 6 F and 1 O as neighbours. With 2 Br, 1 of the surface's own F has gone to a new site, and that state's energy includes this, on which the methods can differ much. Its own record lists a doubt.", "r²SCAN+rVV10": -0.2, "ωB97M-V": -0.21}, {"member": "amorphous HfO₂ with 6.7 F per nm²", "note": "[Hf with 1 Br] + SiBr₄ → [Hf with 2 Br] + SiFBr₃. It starts from a rebuilt surface, 0.21 eV below the prepared one in r²SCAN+rVV10, in which the Hf atom has 5 F and 1 O as neighbours. An O and an F beside that atom have traded sites. The whole face can rebuild to a lower form. Its own record lists a doubt.", "HSE06-D3(BJ)": -0.39}, {"member": "amorphous ZrF₄", "note": "[Zr with 1 Br] + SiBr₄ → [Zr with 2 Br] + SiFBr₃. Its own record lists a doubt.", "HSE06-D3(BJ)": 0.03, "ωB97M-V": 0.14}, {"member": "fluorinated bixbyite In₂O₃(111), with 3.4 F per nm²", "note": "[In with 1 Br] + SiBr₄ → [In with 2 Br] + SiFBr₃. By a learned potential, the surface with 2 Br on its In atom and 2 F fewer is metastable by about 0.7 eV.", "r²SCAN+rVV10": -0.99, "HSE06-D3(BJ)": -1.12, "rev-vdW-DF2": -0.9, "RPBE": -0.65, "ωB97M-V": -1.02}, {"member": "fluorinated monoclinic HfO₂(-111), with 18.3 F per nm²", "note": "[Hf with 1 Br] + SiBr₄ → [Hf with 2 Br] + SiFBr₃. It starts from a rebuilt surface, 1.19 eV below the prepared one in r²SCAN+rVV10, in which the Hf atom has already come out onto the surface, 6.3 Å from its site, and has 6 F as neighbours. An O and an F have also traded sites 8 Å from that atom, which gives 0.2 eV of that gain. The whole face can rebuild to a lower form. Its own record lists a doubt.", "RPBE": -0.06}, {"member": "fluorinated monoclinic ZrO₂(-111), with 18.0 F per nm²", "note": "[Zr with 1 Br] + SiBr₄ → [Zr with 2 Br] + SiFBr₃. It starts from a rebuilt surface, 0.85 eV below the prepared one in r²SCAN+rVV10, in which the Zr atom has already come out onto the surface, 6.4 Å from its site, and has 6 F as neighbours. An O and an F have also traded sites 8 Å from that atom, which gives 0.2 eV of that gain. The whole face can rebuild to a lower form. Its own record lists a doubt.", "rev-vdW-DF2": -0.21, "RPBE": -0.07, "ωB97M-V": -0.27}, {"member": "fluorinated rutile SnO₂(110), with 9.3 F per nm²", "note": "One of its states wasn't found as a sound minimum, though it may have one."}, {"member": "fluorinated wurtzite ZnO(10-10), with 11.9 F per nm²", "note": "[Zn with 1 Br] + SiBr₄ → [Zn with 2 Br] + SiFBr₃. With 2 Br, 1 of the surface's own O has changed site. That state's energy includes this, on which the methods can differ much. With 2 Br, the Zn atom has moved 4.2 Å from its site, and is already partly removed. The whole face can rebuild to a lower form.", "r²SCAN+rVV10": -1.17, "ωB97M-V": -1.16}, {"member": "fluorinated α-Al₂O₃(0001), with 10.2 F per nm²", "note": "[Al with 1 Br] + SiBr₄ → [Al with 2 Br] + SiFBr₃. It starts from a rebuilt surface, 0.97 eV below the prepared one in r²SCAN+rVV10, in which the Al atom has moved 5.5 Å and has 3 F and 3 O as neighbours. Its own record lists a doubt.", "r²SCAN+rVV10": -0.04, "rev-vdW-DF2": -0.01, "RPBE": 0.08, "ωB97M-V": -0.08}, {"member": "fluorinated α-Al₂O₃(0001), with 15.3 F per nm²", "note": "[Al with 1 Br] + SiBr₄ → [Al with 2 Br] + SiFBr₃. With 2 Br, 1 of the surface's own O has changed site. That state's energy includes this, on which the methods can differ much. With 2 Br, the Al atom has moved 2.7 Å from its site, and is already partly removed. By a learned potential, the surface with 2 Br on its Al atom and 2 F fewer is metastable by about 0.3 eV. Its own record lists a doubt.", "r²SCAN+rVV10": 1.11, "HSE06-D3(BJ)": 1.14, "rev-vdW-DF2": 0.87, "RPBE": 0.33, "ωB97M-V": 1.05}, {"member": "fluorinated β-Ga₂O₃(010), with 11.6 F per nm²", "note": "[Ga with 1 Br] + SiBr₄ → [Ga with 2 Br] + SiFBr₃. By a learned potential, the surface with 2 Br on its Ga atom and 2 F fewer is metastable by about 0.5 eV. The whole face can rebuild to a lower form.", "HSE06-D3(BJ)": -0.62, "rev-vdW-DF2": -0.53, "ωB97M-V": -0.55}, {"member": "α-AlF₃(01-12) at its fivefold site", "note": "[Al with 1 Br] + SiBr₄ → [Al with 2 Br] + SiFBr₃. With 1 Br, 1 of the surface's own F has gone to a new site, and that state's energy includes this, on which the methods can differ much. By a learned potential, the surface with 2 Br on its Al atom and 2 F fewer is metastable by about 1.0 eV.", "r²SCAN+rVV10": 0.03, "HSE06-D3(BJ)": 0.06, "rev-vdW-DF2": 0.13, "RPBE": 0.45, "ωB97M-V": -0.01}, {"member": "α-AlF₃(01-12) at its sixfold site", "note": "[Al with 1 Br] + SiBr₄ → [Al with 2 Br] + SiFBr₃. By a learned potential, the surface with 2 Br on its Al atom and 2 F fewer is metastable by about 0.7 eV.", "HSE06-D3(BJ)": 0.36, "rev-vdW-DF2": 0.42, "RPBE": 0.77}, {"member": "α-AlF₃(01-12) with one added AlF₃ unit", "note": "[Al with 1 Br] + SiBr₄ → [Al with 2 Br] + SiFBr₃. With 2 Br, the Al atom has moved 3.3 Å from its site. By a learned potential, the surface with 2 Br on its Al atom and 2 F fewer is metastable by about 0.3 eV.", "r²SCAN+rVV10": -0.06, "HSE06-D3(BJ)": -0.07, "rev-vdW-DF2": -0.06, "RPBE": 0.11, "ωB97M-V": -0.11}, {"member": "α-AlF₃(11-20)", "note": "[Al with 1 Br] + SiBr₄ → [Al with 2 Br] + SiFBr₃. With 2 Br, a ligand is mainly bonded to a neighbouring Al atom. By a learned potential, the surface with 2 Br on its Al atom and 2 F fewer is metastable by about 0.6 eV.", "rev-vdW-DF2": 0.33, "RPBE": 0.6, "ωB97M-V": 0.23}, {"member": "β-PbF₂(111)", "note": "No reliable value was found."}, {"member": "β-ZrF₄(-111)", "note": "[Zr with 1 Br] + SiBr₄ → [Zr with 2 Br] + SiFBr₃.", "r²SCAN+rVV10": 0.02, "HSE06-D3(BJ)": -0.03, "rev-vdW-DF2": 0.13, "RPBE": 0.4, "ωB97M-V": 0.07}, {"member": "β-ZrF₄(100)", "note": "[Zr with 1 Br] + SiBr₄ → [Zr with 2 Br] + SiFBr₃.", "r²SCAN+rVV10": -0.2, "HSE06-D3(BJ)": -0.18, "rev-vdW-DF2": -0.05, "ωB97M-V": -0.21}, {"member": "β-ZrF₄(100) with one added ZrF₄ unit", "note": "[Zr with 1 Br] + SiBr₄ → [Zr with 2 Br] + SiFBr₃. It starts from a rebuilt surface, 0.06 eV below the prepared one in r²SCAN+rVV10, in which the Zr atom has 6 F as neighbours. HSE06-D3(BJ), rev-vdW-DF2 and above all RPBE put the prepared surface below the rebuilt one, which shifts their values wherever only one side is rebuilt. With 2 Br, 1 of the surface's own F has gone to a new site, and that state's energy includes this, on which the methods can differ much.", "r²SCAN+rVV10": -0.3}]}, {"quantity": "the energy of the whole removal from this site by that reagent, in eV", "methods_and_checks": ["A model of a step in thermal atomic layer etching. Materials and reagents are varied systematically, so this pair needn't be a known or workable etch. Each value is the energy of its equation's right side less the left, so a large positive one is a very unfavourable step. What isn't in square brackets is a gas. Each gas is the one written molecule, though some would condense or form dimers, as those of Al and Ga do strongly. Plane-wave PAW DFT, with no zero-point terms. Learned potentials proposed the structures, r²SCAN+rVV10 converged them, and any other method is a single point on those. RPBE has no dispersion term, so can put a state that dispersion binds, as it does a large adsorbed molecule, far too high. This sort missed our check against the temperatures at which chlorosilanes and TiCl₄ begin to etch fluoride powders, which tests only an order. Over 17 cases, the energy of an atom's whole removal from one flat face in r²SCAN+rVV10 put 28 of 38 like pairs (74%) in the measured order, where the mark was 75% and chance gives 50%. Those cases rest on seven slabs, and no other ligand or sort of surface was tested. With two or more ligands on the atom, one search alone can miss a far lower form. "], "members": [{"member": "CaF₂(111)", "note": "[surface] + 2 SiBr₄ → [vacancy] + CaBr₂ + 2 SiFBr₃.", "r²SCAN+rVV10": 4.79, "HSE06-D3(BJ)": 4.82, "rev-vdW-DF2": 4.54, "RPBE": 3.32, "ωB97M-V": 4.84}, {"member": "CdF₂(111)", "note": "[surface] + 2 SiBr₄ → [vacancy] + CdBr₂ + 2 SiFBr₃.", "r²SCAN+rVV10": 1.53, "HSE06-D3(BJ)": 1.03, "rev-vdW-DF2": 0.8, "RPBE": -0.5, "ωB97M-V": 1.42}, {"member": "GaF₃(01-12) at its fivefold site", "note": "[surface] + 2 SiBr₄ → [vacancy] + GaFBr₂ + 2 SiFBr₃. In r²SCAN+rVV10 the vacancy can heal by 1.1 eV.", "r²SCAN+rVV10": 2.57, "HSE06-D3(BJ)": 2.19, "rev-vdW-DF2": 1.71, "ωB97M-V": 2.38}, {"member": "GaF₃(01-12) at its sixfold site", "note": "[surface] + 2 SiBr₄ → [vacancy] + GaFBr₂ + 2 SiFBr₃. In r²SCAN+rVV10 the vacancy can heal by 1.0 eV.", "r²SCAN+rVV10": 2.48, "HSE06-D3(BJ)": 2.07, "rev-vdW-DF2": 1.6, "RPBE": 0.09, "ωB97M-V": 2.22}, {"member": "GaF₃(01-12) with one added GaF₃ unit", "note": "[surface] + 2 SiBr₄ → [vacancy] + GaFBr₂ + 2 SiFBr₃.", "r²SCAN+rVV10": 0.82, "HSE06-D3(BJ)": 0.45, "rev-vdW-DF2": 0.14, "RPBE": -1.02, "ωB97M-V": 0.63}, {"member": "HfF₄(100)", "note": "[surface] + 2 SiBr₄ → [vacancy] + HfF₂Br₂ + 2 SiFBr₃.", "r²SCAN+rVV10": 2.91, "HSE06-D3(BJ)": 2.64, "rev-vdW-DF2": 2.17, "ωB97M-V": 2.98}, {"member": "HfF₄(100) with one added HfF₄ unit", "note": "[surface] + 2 SiBr₄ → [vacancy] + HfF₂Br₂ + 2 SiFBr₃. It starts from a rebuilt surface, 0.09 eV below the prepared one in r²SCAN+rVV10, in which the Hf atom has 6 F as neighbours. HSE06-D3(BJ), rev-vdW-DF2 and above all RPBE put the prepared surface below the rebuilt one, which shifts their values wherever only one side is rebuilt.", "r²SCAN+rVV10": 1.48, "HSE06-D3(BJ)": 1.01, "ωB97M-V": 1.56}, {"member": "InF₃(01-12)", "note": "[surface] + 2 SiBr₄ → [vacancy] + InFBr₂ + 2 SiFBr₃.", "r²SCAN+rVV10": 2.04, "HSE06-D3(BJ)": 1.69, "rev-vdW-DF2": 1.24, "RPBE": -0.02, "ωB97M-V": 1.86}, {"member": "LaF₃(0001)", "note": "[surface] + 2 SiBr₄ → [vacancy] + LaFBr₂ + 2 SiFBr₃.", "r²SCAN+rVV10": 5.12, "HSE06-D3(BJ)": 4.83, "rev-vdW-DF2": 4.45, "RPBE": 2.19, "ωB97M-V": 5.34}, {"member": "MgF₂(110)", "note": "[surface] + 2 SiBr₄ → [vacancy] + MgBr₂ + 2 SiFBr₃. In r²SCAN+rVV10 the vacancy can heal by 1.0 eV.", "r²SCAN+rVV10": 4.51, "HSE06-D3(BJ)": 4.4, "rev-vdW-DF2": 4.03, "RPBE": 2.94, "ωB97M-V": 4.28}, {"member": "ScF₃(100) at its fivefold site", "note": "[surface] + 2 SiBr₄ → [vacancy] + ScFBr₂ + 2 SiFBr₃. In r²SCAN+rVV10 the vacancy can heal by 0.5 eV. Its own record lists a doubt.", "r²SCAN+rVV10": 4.1, "HSE06-D3(BJ)": 4.76, "rev-vdW-DF2": 4.11, "RPBE": 3.92, "ωB97M-V": 4.21}, {"member": "ScF₃(100) at its sixfold site", "note": "[surface] + 2 SiBr₄ → [vacancy] + ScFBr₂ + 2 SiFBr₃. Its own record lists a doubt.", "r²SCAN+rVV10": 3.64, "HSE06-D3(BJ)": 4.31, "rev-vdW-DF2": 3.68, "RPBE": 3.54, "ωB97M-V": 3.71}, {"member": "SnF₄(001)", "note": "[surface] + 2 SiBr₄ → [vacancy] + SnF₂Br₂ + 2 SiFBr₃.", "r²SCAN+rVV10": 2.3, "HSE06-D3(BJ)": 1.87, "rev-vdW-DF2": 1.15, "RPBE": -0.57, "ωB97M-V": 2.02}, {"member": "SrF₂(111)", "note": "[surface] + 2 SiBr₄ → [vacancy] + SrBr₂ + 2 SiFBr₃.", "r²SCAN+rVV10": 4.88, "HSE06-D3(BJ)": 4.88, "rev-vdW-DF2": 4.69, "RPBE": 3.5, "ωB97M-V": 4.92}, {"member": "YF₃(010)", "note": "[surface] + 2 SiBr₄ → [vacancy] + YFBr₂ + 2 SiFBr₃.", "r²SCAN+rVV10": 5.4, "HSE06-D3(BJ)": 4.96, "rev-vdW-DF2": 4.74, "RPBE": 2.66, "ωB97M-V": 5.52}, {"member": "ZnF₂(110)", "note": "[surface] + 2 SiBr₄ → [vacancy] + ZnBr₂ + 2 SiFBr₃. In r²SCAN+rVV10 the vacancy can heal by 0.7 eV.", "r²SCAN+rVV10": 1.28, "HSE06-D3(BJ)": 0.95, "rev-vdW-DF2": 0.6, "RPBE": -0.64, "ωB97M-V": 1.08}, {"member": "ZnF₂(110) with one added ZnF₂ unit", "note": "[surface] + 2 SiBr₄ → [vacancy] + ZnBr₂ + 2 SiFBr₃.", "HSE06-D3(BJ)": -0.48, "RPBE": -1.75, "ωB97M-V": -0.37}, {"member": "amorphous AlF₃", "note": "[surface] + 2 SiBr₄ → [vacancy] + AlFBr₂ + 2 SiFBr₃. Its own record lists a doubt.", "r²SCAN+rVV10": 3.73, "HSE06-D3(BJ)": 3.39, "rev-vdW-DF2": 3.22, "RPBE": 1.9, "ωB97M-V": 3.56}, {"member": "amorphous AlOF", "note": "[surface] + 2 SiBr₄ → [vacancy] + AlFBr₂ + 2 SiFBr₃. It starts from a rebuilt surface, 0.21 eV below the prepared one in r²SCAN+rVV10, in which the Al atom has 4 F and 2 O as neighbours. An O and an F have also traded sites about 5 Å from that atom, which gives 0.05 eV of that gain. Around the vacancy, 1 of the surface's own O has changed site. That state's energy includes this, on which the methods can differ much. In r²SCAN+rVV10 the vacancy can heal by 0.8 eV. Its own record lists a doubt.", "r²SCAN+rVV10": 4.91, "HSE06-D3(BJ)": 4.7, "rev-vdW-DF2": 4.12, "RPBE": 2.27, "ωB97M-V": 4.77}, {"member": "amorphous Al₂O₃ with 7.2 F per nm²", "note": "[surface] + 2 SiBr₄ → [vacancy] + AlFBr₂ + 2 SiFBr₃. The whole face can rebuild to a lower form. Its own record lists a doubt.", "r²SCAN+rVV10": 2.66, "HSE06-D3(BJ)": 2.67, "rev-vdW-DF2": 2.29, "RPBE": 1.23, "ωB97M-V": 2.52}, {"member": "amorphous HfF₄", "note": "[surface] + 2 SiBr₄ → [vacancy] + HfF₂Br₂ + 2 SiFBr₃. Its own record lists a doubt.", "r²SCAN+rVV10": 2.26, "HSE06-D3(BJ)": 2.13, "rev-vdW-DF2": 1.71, "ωB97M-V": 2.35}, {"member": "amorphous HfOF₂", "note": "[surface] + 2 SiBr₄ → [vacancy] + HfF₂Br₂ + 2 SiFBr₃. It starts from a rebuilt surface, 0.24 eV below the prepared one in r²SCAN+rVV10, in which the Hf atom has moved 2.1 Å and has 6 F and 1 O as neighbours. Its own record lists a doubt.", "r²SCAN+rVV10": 2.45, "HSE06-D3(BJ)": 2.05, "rev-vdW-DF2": 1.73, "ωB97M-V": 2.58}, {"member": "amorphous HfO₂ with 6.7 F per nm²", "note": "[surface] + 2 SiBr₄ → [vacancy] + HfF₂Br₂ + 2 SiFBr₃. It starts from a rebuilt surface, 0.21 eV below the prepared one in r²SCAN+rVV10, in which the Hf atom has 5 F and 1 O as neighbours. An O and an F beside that atom have traded sites. Around the vacancy, 1 of the surface's own O has changed site. That state's energy includes this, on which the methods can differ much. The whole face can rebuild to a lower form. Its own record lists a doubt.", "r²SCAN+rVV10": 3.79, "HSE06-D3(BJ)": 3.68, "rev-vdW-DF2": 3.11, "RPBE": 1.5, "ωB97M-V": 3.96}, {"member": "amorphous ZrF₄", "note": "[surface] + 2 SiBr₄ → [vacancy] + ZrF₂Br₂ + 2 SiFBr₃. Its own record lists a doubt.", "r²SCAN+rVV10": 2.23, "HSE06-D3(BJ)": 2.16, "rev-vdW-DF2": 1.88, "ωB97M-V": 2.33}, {"member": "fluorinated bixbyite In₂O₃(111), with 3.4 F per nm²", "note": "[surface] + 2 SiBr₄ → [vacancy] + InFBr₂ + 2 SiFBr₃.", "r²SCAN+rVV10": 3.83, "HSE06-D3(BJ)": 3.45, "rev-vdW-DF2": 2.93, "RPBE": 1.37, "ωB97M-V": 3.86}, {"member": "fluorinated monoclinic HfO₂(-111), with 18.3 F per nm²", "note": "[surface] + 2 SiBr₄ → [vacancy] + HfF₂Br₂ + 2 SiFBr₃. It starts from a rebuilt surface, 1.19 eV below the prepared one in r²SCAN+rVV10, in which the Hf atom has already come out onto the surface, 6.3 Å from its site, and has 6 F as neighbours. An O and an F have also traded sites 8 Å from that atom, which gives 0.2 eV of that gain. The whole face can rebuild to a lower form. Its own record lists a doubt.", "r²SCAN+rVV10": 2.04, "HSE06-D3(BJ)": 2.0, "rev-vdW-DF2": 1.67, "RPBE": 0.56, "ωB97M-V": 2.16}, {"member": "fluorinated monoclinic ZrO₂(-111), with 18.0 F per nm²", "note": "[surface] + 2 SiBr₄ → [vacancy] + ZrF₂Br₂ + 2 SiFBr₃. It starts from a rebuilt surface, 0.85 eV below the prepared one in r²SCAN+rVV10, in which the Zr atom has already come out onto the surface, 6.4 Å from its site, and has 6 F as neighbours. An O and an F have also traded sites 8 Å from that atom, which gives 0.2 eV of that gain. The whole face can rebuild to a lower form. Its own record lists a doubt.", "r²SCAN+rVV10": 1.92, "HSE06-D3(BJ)": 1.89, "rev-vdW-DF2": 1.59, "RPBE": 0.44, "ωB97M-V": 2.06}, {"member": "fluorinated rutile SnO₂(110), with 9.3 F per nm²", "note": "[surface] + 2 SiBr₄ → [vacancy] + SnF₂Br₂ + 2 SiFBr₃. Its own record lists a doubt.", "r²SCAN+rVV10": 3.69, "HSE06-D3(BJ)": 3.56, "rev-vdW-DF2": 2.56, "RPBE": 0.64, "ωB97M-V": 3.71}, {"member": "fluorinated wurtzite ZnO(10-10), with 11.9 F per nm²", "note": "[surface] + 2 SiBr₄ → [vacancy] + ZnBr₂ + 2 SiFBr₃. Around the vacancy, 1 of the surface's own O has changed site. That state's energy includes this, on which the methods can differ much. The whole face can rebuild to a lower form.", "r²SCAN+rVV10": 0.01, "HSE06-D3(BJ)": -0.04, "RPBE": -1.06, "ωB97M-V": -0.1}, {"member": "fluorinated α-Al₂O₃(0001), with 10.2 F per nm²", "note": "[surface] + 2 SiBr₄ → [vacancy] + AlFBr₂ + 2 SiFBr₃. It starts from a rebuilt surface, 0.97 eV below the prepared one in r²SCAN+rVV10, in which the Al atom has moved 5.5 Å and has 3 F and 3 O as neighbours. Its own record lists a doubt.", "r²SCAN+rVV10": 3.8, "HSE06-D3(BJ)": 3.75, "rev-vdW-DF2": 3.42, "RPBE": 2.34, "ωB97M-V": 3.67}, {"member": "fluorinated α-Al₂O₃(0001), with 15.3 F per nm²", "note": "[surface] + 2 SiBr₄ → [vacancy] + AlFBr₂ + 2 SiFBr₃. Its own record lists a doubt.", "r²SCAN+rVV10": 4.2, "HSE06-D3(BJ)": 4.07, "rev-vdW-DF2": 3.54, "RPBE": 1.92, "ωB97M-V": 4.03}, {"member": "fluorinated β-Ga₂O₃(010), with 11.6 F per nm²", "note": "[surface] + 2 SiBr₄ → [vacancy] + GaFBr₂ + 2 SiFBr₃. In r²SCAN+rVV10 the vacancy can heal by 1.2 eV. The whole face can rebuild to a lower form.", "r²SCAN+rVV10": 2.79, "HSE06-D3(BJ)": 2.31, "rev-vdW-DF2": 1.96, "ωB97M-V": 2.74}, {"member": "α-AlF₃(01-12) at its fivefold site", "note": "[surface] + 2 SiBr₄ → [vacancy] + AlFBr₂ + 2 SiFBr₃. In r²SCAN+rVV10 the vacancy can heal by 0.7 eV.", "r²SCAN+rVV10": 5.04, "HSE06-D3(BJ)": 4.69, "rev-vdW-DF2": 4.29, "RPBE": 2.71, "ωB97M-V": 4.83}, {"member": "α-AlF₃(01-12) at its sixfold site", "note": "[surface] + 2 SiBr₄ → [vacancy] + AlFBr₂ + 2 SiFBr₃. In r²SCAN+rVV10 the vacancy can heal by 0.8 eV.", "r²SCAN+rVV10": 5.1, "HSE06-D3(BJ)": 4.76, "rev-vdW-DF2": 4.34, "RPBE": 2.79, "ωB97M-V": 4.89}, {"member": "α-AlF₃(01-12) with one added AlF₃ unit", "note": "[surface] + 2 SiBr₄ → [vacancy] + AlFBr₂ + 2 SiFBr₃.", "r²SCAN+rVV10": 2.85, "HSE06-D3(BJ)": 2.65, "rev-vdW-DF2": 2.38, "RPBE": 1.29, "ωB97M-V": 2.68}, {"member": "α-AlF₃(11-20)", "note": "[surface] + 2 SiBr₄ → [vacancy] + AlFBr₂ + 2 SiFBr₃. In r²SCAN+rVV10 the vacancy can heal by 0.9 eV.", "r²SCAN+rVV10": 3.62, "HSE06-D3(BJ)": 3.37, "rev-vdW-DF2": 3.05, "RPBE": 1.71, "ωB97M-V": 3.42}, {"member": "β-PbF₂(111)", "note": "[surface] + 2 SiBr₄ → [vacancy] + PbBr₂ + 2 SiFBr₃. With a first anionic ligand this site rebuilds locally, which in three cases gained only 0.1 to 0.2 eV in r²SCAN+rVV10. The other methods probably differ mostly over that, and not over the exchange. The vacancy rebuilds likewise. The whole face can rebuild to a lower form. Its own record lists a doubt.", "r²SCAN+rVV10": 0.52, "HSE06-D3(BJ)": 0.95, "rev-vdW-DF2": 1.21, "ωB97M-V": 0.62}, {"member": "β-ZrF₄(-111)", "note": "[surface] + 2 SiBr₄ → [vacancy] + ZrF₂Br₂ + 2 SiFBr₃.", "r²SCAN+rVV10": 2.0, "HSE06-D3(BJ)": 1.85, "rev-vdW-DF2": 1.52, "RPBE": 0.08, "ωB97M-V": 2.1}, {"member": "β-ZrF₄(100)", "note": "[surface] + 2 SiBr₄ → [vacancy] + ZrF₂Br₂ + 2 SiFBr₃.", "r²SCAN+rVV10": 2.71, "HSE06-D3(BJ)": 2.53, "rev-vdW-DF2": 2.06, "RPBE": 0.2, "ωB97M-V": 2.85}, {"member": "β-ZrF₄(100) with one added ZrF₄ unit", "note": "[surface] + 2 SiBr₄ → [vacancy] + ZrF₂Br₂ + 2 SiFBr₃. It starts from a rebuilt surface, 0.06 eV below the prepared one in r²SCAN+rVV10, in which the Zr atom has 6 F as neighbours. HSE06-D3(BJ), rev-vdW-DF2 and above all RPBE put the prepared surface below the rebuilt one, which shifts their values wherever only one side is rebuilt.", "r²SCAN+rVV10": 1.36, "rev-vdW-DF2": 0.7, "ωB97M-V": 1.48}]}]}